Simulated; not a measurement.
{"material": "Cr in Pt at 900 K", "family": "solutes at the grain boundaries of a chip's metals", "design": {"metal": "Pt", "solute": "Cr", "kelvin": 900}, "subject": "A solute's segregation to high-angle grain boundaries of a metal", "method": "The DFT code: r²SCAN with PAW at 420 eV and Gaussian smearing of 0.2 eV, extrapolated to none, with spin where the host is Ni, and a starting spin on solutes that may keep one. One solute lies in a cube of 108 atoms, or at one of three high-angle boundaries in a periodic bicrystal of 88 to 100. The learned potential PET-OMat (or PET-MAD, for O and F in Ni) picks up to four sites at each, and DFT relaxes them. The boundaries' widths, the harmonic vibrations and the thermal expansion come from such a potential. White and Coghlan's isotherm combines the sites. Each energy is corrected, from DFT's stress, for the strain that the cell would release if the grain could swell or the boundary widen. The boundary's stiffness is the potential's.", "check_against_measurements": {"summary": "Fourteen pairs, eleven in Cu or Ni and one each in Al, Pt and Nb, were compared with tracer diffusion, Auger spectra, microanalysis and boundary energies (among them Divinski and co-workers' on Ag, Bi, Ge and Ni in Cu), whose methods can differ by 0.3 eV, and by 0.9 for Fe in Cu. The change between two solutes, which was tested only in Cu and Ni, was 0.28 eV off, against 0.46 for predicting no change (in Cu alone, 0.27 against 0.34), with 17 of 18 large changes in the right direction, and our values were on average 0.2 eV too strong, and up to 0.5, or 0.7 for Co in Nb, a metal that isn't offered because one of our boundaries in it is unsound. The measured values were about 0.6 of ours, so the error grows with the strength, and none stronger than −1.1 eV was checked outside Fe. In Fe, which isn't offered, ten pairs did worse than predicting no change (0.55 against 0.35). Six more pairs, whose measurements are probably only bounds, came out 0.2 to 0.7 eV stronger than those, and nothing checks a solute in Ag, the deepest site or the added volume. The clean boundaries' energies, which the reports print, failed a check against hot metals (0.92 J/m² in Cu, against 0.63).", "properties": {"free energy of segregation to the boundaries": {"bar": "missed, with an error in a change of 0.28 eV on the fourteen pairs that we picked after seeing the measurements and before calculating, which is just at the bar and beats the 0.46 of predicting no change, and of 0.47 eV, with 12 of 18 large changes in the right direction, under the rules as first written, where predicting no change gives 0.39", "least_change_taken_as_resolved": "0.55 eV"}}, "failed": {"a clean boundary's energy": "an error in a change of 0.60 in the logarithm, against a bar of 0.30 and 0.50 for predicting no change"}}, "limits": "Three ordered boundaries stand for a polycrystal's. The sites fill independently, so solutes neither attract nor repel one another, beyond their own images 7 to 10 Å away. Whether the solute would dissolve or precipitate isn't tested. A site is set aside if the boundary rebuilds around it and stays so without the solute. In the small cell one grain can slide about 1 Å towards a solute. Such sites are kept, and their number is rough. A solute with no preference comes out near −0.05 eV, since the sites that are counted can make several monolayers. A solute with spin starts from one state in each cell, and no lower one is sought. In test cells of non-magnetic metals, of which only Cu's had a grain boundary, other starts lowered none by more than 0.13 eV, except Co in Au (0.7 eV).", "values": [{"property": "volume that one dissolved atom adds", "value": -1.821, "unit": "Å³"}, {"property": "free energy of segregation to the boundaries", "value": 0.123, "unit": "eV"}, {"property": "segregation energy at the deepest site that was calculated", "value": -0.097, "unit": "eV"}], "free_energy_of_segregation_eV_by_kelvin": {"400": 0.04, "500": 0.057, "600": 0.075, "700": 0.091, "800": 0.107, "900": 0.123}, "report": "Pt is fcc here, with a = 3.940 Å and a bulk modulus of 272 GPa.\nIn the grain, Cr (in place of one Pt, 12 neighbours at 2.75 Å and the next at 3.94, +3.0 µB) changes the volume by -1.82 Å³, or -12% of one Pt atom's. The learned potential PET-OMat relaxed that cell, and r²SCAN relaxed it further.\nThe energy to move one Cr from the grain to each site, without vibrations, so that a negative one attracts it. The learned potential PET-OMat picked and first relaxed these sites, and r²SCAN in the DFT code relaxed them further wherever its forces asked for that. A site's number names a place in that clean boundary, and is the same for every solute in this metal. Its count can take in other sites that are nearly alike.\n  Σ5(210) tilt, clean 0.95 J/m² at 0 K:\n    -0.01 eV, counted as 11.5 sites/nm² (in place of one Pt, 0.0 Å from site 8, 12 neighbours at 2.65–2.83 Å and the next at 3.90, +3.0 µB)\n    +0.03 eV, counted as 5.8 sites/nm² (in place of one Pt, 0.0 Å from site 2, 10 neighbours at 2.38–2.99 Å and the next at 3.78, +2.6 µB)\n    +0.07 eV, counted as 5.8 sites/nm² (in place of one Pt, 0.0 Å from site 1, 10 neighbours at 2.37–2.87 Å and the next at 3.76, +2.5 µB)\n    +0.37 eV, counted as 5.8 sites/nm² (interstitial, 10 neighbours at 2.45–3.05 Å and the next at 3.55, +2.3 µB)\n  Σ9(221) tilt, clean 0.64 J/m² at 0 K:\n    -0.09 eV, counted as 4.3 sites/nm² (in place of one Pt, 0.0 Å from site 8, with like sites only 2.78 Å apart, 12 neighbours at 2.67–2.83 Å and the next at 3.89, +3.0 µB)\n    -0.01 eV, counted as 4.3 sites/nm² (in place of one Pt, 0.0 Å from site 5, with like sites only 2.76 Å apart, 12 neighbours at 2.72–2.87 Å and the next at 3.82, +3.0 µB)\n    +0.21 eV, counted as 4.3 sites/nm² (in place of one Pt, 0.0 Å from site 1, with like sites only 2.79 Å apart, 10 neighbours at 2.52–2.75 Å and the next at 3.79, +2.8 µB)\n  Σ5(100) twist, clean 0.62 J/m² at 0 K:\n    -0.10 eV, counted as 2.6 sites/nm² (in place of one Pt, 0.0 Å from site 4, 12 neighbours at 2.71–2.73 Å and the next at 3.96, +2.9 µB)\n    -0.03 eV, counted as 20.6 sites/nm² (in place of one Pt, 0.0 Å from site 3, with like sites only 2.73 Å apart, 12 neighbours at 2.68–2.95 Å and the next at 3.89, +3.0 µB)\n    +0.26 eV, counted as 20.6 sites/nm² (in place of one Pt, 0.0 Å from site 1, with like sites only 2.56 Å apart, 10 neighbours at 2.48–2.82 Å and the next at 3.49, +2.8 µB)\nTo the three boundaries together, at 900 K and a quarter of a monolayer, the free energy of segregation is +0.12 eV. It would be -0.04 without the vibrations and thermal expansion, which are the learned potential's, on the structures that it relaxed.", "cells": [{"cell": "clean grain", "k_mesh": [6, 6, 6], "energy_eV": -1353972.806777636, "stress_GPa": [[-0.2623, 0.0, -0.0], [0.0, -0.2623, 0.0], [-0.0, 0.0, -0.2623]], "total_site_moment_bohr_magnetons": 0.0, "start_made_by": "the ideal lattice", "start_angstrom": {"symbols": ["Pt", "Pt", "Pt", "Pt", "Pt", "Pt", "Pt", "Pt", "Pt", "Pt", "Pt", "Pt", "Pt", "Pt", "Pt", "Pt", "Pt", "Pt", "Pt", "Pt", "Pt", "Pt", "Pt", "Pt", "Pt", "Pt", "Pt", "Pt", "Pt", "Pt", "Pt", "Pt", "Pt", "Pt", "Pt", "Pt", "Pt", "Pt", "Pt", "Pt", "Pt", "Pt", "Pt", "Pt", "Pt", "Pt", "Pt", "Pt", "Pt", "Pt", "Pt", "Pt", "Pt", "Pt", "Pt", "Pt", "Pt", "Pt", "Pt", "Pt", "Pt", "Pt", "Pt", "Pt", "Pt", "Pt", "Pt", "Pt", "Pt", "Pt", "Pt", "Pt", "Pt", "Pt", "Pt", "Pt", "Pt", "Pt", "Pt", "Pt", "Pt", "Pt", "Pt", "Pt", "Pt", "Pt", "Pt", "Pt", "Pt", "Pt", "Pt", "Pt", "Pt", "Pt", "Pt", "Pt", "Pt", "Pt", "Pt", "Pt", "Pt", "Pt", "Pt", "Pt", "Pt", "Pt", "Pt", "Pt"], "cell": [[11.8194, 0.0, 0.0], [0.0, 11.8194, 0.0], [0.0, 0.0, 11.8194]], "positions": [[0.0, 0.0, 0.0], [0.0, 1.9699, 1.9699], [1.9699, 0.0, 1.9699], [1.9699, 1.9699, 0.0], [0.0, 0.0, 3.9398], [0.0, 1.9699, 5.9097], [1.9699, 0.0, 5.9097], [1.9699, 1.9699, 3.9398], [0.0, 0.0, 7.8796], [0.0, 1.9699, 9.8495], [1.9699, 0.0, 9.8495], [1.9699, 1.9699, 7.8796], [0.0, 3.9398, 0.0], [0.0, 5.9097, 1.9699], [1.9699, 3.9398, 1.9699], [1.9699, 5.9097, 0.0], [0.0, 3.9398, 3.9398], [0.0, 5.9097, 5.9097], [1.9699, 3.9398, 5.9097], [1.9699, 5.9097, 3.9398], [0.0, 3.9398, 7.8796], [0.0, 5.9097, 9.8495], [1.9699, 3.9398, 9.8495], [1.9699, 5.9097, 7.8796], [0.0, 7.8796, 0.0], [0.0, 9.8495, 1.9699], [1.9699, 7.8796, 1.9699], [1.9699, 9.8495, 0.0], [0.0, 7.8796, 3.9398], [0.0, 9.8495, 5.9097], [1.9699, 7.8796, 5.9097], [1.9699, 9.8495, 3.9398], [0.0, 7.8796, 7.8796], [0.0, 9.8495, 9.8495], [1.9699, 7.8796, 9.8495], [1.9699, 9.8495, 7.8796], [3.9398, 0.0, 0.0], [3.9398, 1.9699, 1.9699], [5.9097, 0.0, 1.9699], [5.9097, 1.9699, 0.0], [3.9398, 0.0, 3.9398], [3.9398, 1.9699, 5.9097], [5.9097, 0.0, 5.9097], [5.9097, 1.9699, 3.9398], [3.9398, 0.0, 7.8796], [3.9398, 1.9699, 9.8495], [5.9097, 0.0, 9.8495], [5.9097, 1.9699, 7.8796], [3.9398, 3.9398, 0.0], [3.9398, 5.9097, 1.9699], [5.9097, 3.9398, 1.9699], [5.9097, 5.9097, 0.0], [3.9398, 3.9398, 3.9398], [3.9398, 5.9097, 5.9097], [5.9097, 3.9398, 5.9097], [5.9097, 5.9097, 3.9398], [3.9398, 3.9398, 7.8796], [3.9398, 5.9097, 9.8495], [5.9097, 3.9398, 9.8495], [5.9097, 5.9097, 7.8796], [3.9398, 7.8796, 0.0], [3.9398, 9.8495, 1.9699], [5.9097, 7.8796, 1.9699], [5.9097, 9.8495, 0.0], [3.9398, 7.8796, 3.9398], [3.9398, 9.8495, 5.9097], [5.9097, 7.8796, 5.9097], [5.9097, 9.8495, 3.9398], [3.9398, 7.8796, 7.8796], [3.9398, 9.8495, 9.8495], [5.9097, 7.8796, 9.8495], [5.9097, 9.8495, 7.8796], [7.8796, 0.0, 0.0], [7.8796, 1.9699, 1.9699], [9.8495, 0.0, 1.9699], [9.8495, 1.9699, 0.0], [7.8796, 0.0, 3.9398], [7.8796, 1.9699, 5.9097], [9.8495, 0.0, 5.9097], [9.8495, 1.9699, 3.9398], [7.8796, 0.0, 7.8796], [7.8796, 1.9699, 9.8495], [9.8495, 0.0, 9.8495], [9.8495, 1.9699, 7.8796], [7.8796, 3.9398, 0.0], [7.8796, 5.9097, 1.9699], [9.8495, 3.9398, 1.9699], [9.8495, 5.9097, 0.0], [7.8796, 3.9398, 3.9398], [7.8796, 5.9097, 5.9097], [9.8495, 3.9398, 5.9097], [9.8495, 5.9097, 3.9398], [7.8796, 3.9398, 7.8796], [7.8796, 5.9097, 9.8495], [9.8495, 3.9398, 9.8495], [9.8495, 5.9097, 7.8796], [7.8796, 7.8796, 0.0], [7.8796, 9.8495, 1.9699], [9.8495, 7.8796, 1.9699], [9.8495, 9.8495, 0.0], [7.8796, 7.8796, 3.9398], [7.8796, 9.8495, 5.9097], [9.8495, 7.8796, 5.9097], [9.8495, 9.8495, 3.9398], [7.8796, 7.8796, 7.8796], [7.8796, 9.8495, 9.8495], [9.8495, 7.8796, 9.8495], [9.8495, 9.8495, 7.8796]]}, "relaxed_by_dft_angstrom": {"symbols": ["Pt", "Pt", "Pt", "Pt", "Pt", "Pt", "Pt", "Pt", "Pt", "Pt", "Pt", "Pt", "Pt", "Pt", "Pt", "Pt", "Pt", "Pt", "Pt", "Pt", "Pt", "Pt", "Pt", "Pt", "Pt", "Pt", "Pt", "Pt", "Pt", "Pt", "Pt", "Pt", "Pt", "Pt", "Pt", "Pt", "Pt", "Pt", "Pt", "Pt", "Pt", "Pt", "Pt", "Pt", "Pt", "Pt", "Pt", "Pt", "Pt", "Pt", "Pt", "Pt", "Pt", "Pt", "Pt", "Pt", "Pt", "Pt", "Pt", "Pt", "Pt", "Pt", "Pt", "Pt", "Pt", "Pt", "Pt", "Pt", "Pt", "Pt", "Pt", "Pt", "Pt", "Pt", "Pt", "Pt", "Pt", "Pt", "Pt", "Pt", "Pt", "Pt", "Pt", "Pt", "Pt", "Pt", "Pt", "Pt", "Pt", "Pt", "Pt", "Pt", "Pt", "Pt", "Pt", "Pt", "Pt", "Pt", "Pt", "Pt", "Pt", "Pt", "Pt", "Pt", "Pt", "Pt", "Pt", "Pt"], "cell": [[11.8194, 0.0, 0.0], [0.0, 11.8194, 0.0], [0.0, 0.0, 11.8194]], "positions": [[-0.0, -0.0, -0.0], [-0.0, 1.9699, 1.9699], [1.9699, -0.0, 1.9699], [1.9699, 1.9699, -0.0], [-0.0, -0.0, 3.9398], [-0.0, 1.9699, 5.9097], [1.9699, -0.0, 5.9097], [1.9699, 1.9699, 3.9398], [-0.0, -0.0, 7.8796], [-0.0, 1.9699, 9.8495], [1.9699, -0.0, 9.8495], [1.9699, 1.9699, 7.8796], [-0.0, 3.9398, -0.0], [-0.0, 5.9097, 1.9699], [1.9699, 3.9398, 1.9699], [1.9699, 5.9097, -0.0], [-0.0, 3.9398, 3.9398], [-0.0, 5.9097, 5.9097], [1.9699, 3.9398, 5.9097], [1.9699, 5.9097, 3.9398], [-0.0, 3.9398, 7.8796], [-0.0, 5.9097, 9.8495], [1.9699, 3.9398, 9.8495], [1.9699, 5.9097, 7.8796], [-0.0, 7.8796, -0.0], [-0.0, 9.8495, 1.9699], [1.9699, 7.8796, 1.9699], [1.9699, 9.8495, -0.0], [-0.0, 7.8796, 3.9398], [-0.0, 9.8495, 5.9097], [1.9699, 7.8796, 5.9097], [1.9699, 9.8495, 3.9398], [-0.0, 7.8796, 7.8796], [-0.0, 9.8495, 9.8495], [1.9699, 7.8796, 9.8495], [1.9699, 9.8495, 7.8796], [3.9398, -0.0, -0.0], [3.9398, 1.9699, 1.9699], [5.9097, -0.0, 1.9699], [5.9097, 1.9699, -0.0], [3.9398, -0.0, 3.9398], [3.9398, 1.9699, 5.9097], [5.9097, -0.0, 5.9097], [5.9097, 1.9699, 3.9398], [3.9398, -0.0, 7.8796], [3.9398, 1.9699, 9.8495], [5.9097, -0.0, 9.8495], [5.9097, 1.9699, 7.8796], [3.9398, 3.9398, -0.0], [3.9398, 5.9097, 1.9699], [5.9097, 3.9398, 1.9699], [5.9097, 5.9097, -0.0], [3.9398, 3.9398, 3.9398], [3.9398, 5.9097, 5.9097], [5.9097, 3.9398, 5.9097], [5.9097, 5.9097, 3.9398], [3.9398, 3.9398, 7.8796], [3.9398, 5.9097, 9.8495], [5.9097, 3.9398, 9.8495], [5.9097, 5.9097, 7.8796], [3.9398, 7.8796, -0.0], [3.9398, 9.8495, 1.9699], [5.9097, 7.8796, 1.9699], [5.9097, 9.8495, -0.0], [3.9398, 7.8796, 3.9398], [3.9398, 9.8495, 5.9097], [5.9097, 7.8796, 5.9097], [5.9097, 9.8495, 3.9398], [3.9398, 7.8796, 7.8796], [3.9398, 9.8495, 9.8495], [5.9097, 7.8796, 9.8495], [5.9097, 9.8495, 7.8796], [7.8796, -0.0, -0.0], [7.8796, 1.9699, 1.9699], [9.8495, -0.0, 1.9699], [9.8495, 1.9699, -0.0], [7.8796, -0.0, 3.9398], [7.8796, 1.9699, 5.9097], [9.8495, -0.0, 5.9097], [9.8495, 1.9699, 3.9398], [7.8796, -0.0, 7.8796], [7.8796, 1.9699, 9.8495], [9.8495, -0.0, 9.8495], [9.8495, 1.9699, 7.8796], [7.8796, 3.9398, -0.0], [7.8796, 5.9097, 1.9699], [9.8495, 3.9398, 1.9699], [9.8495, 5.9097, -0.0], [7.8796, 3.9398, 3.9398], [7.8796, 5.9097, 5.9097], [9.8495, 3.9398, 5.9097], [9.8495, 5.9097, 3.9398], [7.8796, 3.9398, 7.8796], [7.8796, 5.9097, 9.8495], [9.8495, 3.9398, 9.8495], [9.8495, 5.9097, 7.8796], [7.8796, 7.8796, -0.0], [7.8796, 9.8495, 1.9699], [9.8495, 7.8796, 1.9699], [9.8495, 9.8495, -0.0], [7.8796, 7.8796, 3.9398], [7.8796, 9.8495, 5.9097], [9.8495, 7.8796, 5.9097], [9.8495, 9.8495, 3.9398], [7.8796, 7.8796, 7.8796], [7.8796, 9.8495, 9.8495], [9.8495, 7.8796, 9.8495], [9.8495, 9.8495, 7.8796]]}}, {"cell": "grain with one Cr", "site": "in place of one Pt, 12 neighbours at 2.75 Å and the next at 3.94, +3.0 µB", "energy_from_the_grain_eV": 0.0, "dft_version": "0.2.0", "k_mesh": [6, 6, 6], "energy_eV": -1344820.1537489959, "stress_GPa": [[0.0373, 0.0, -0.0], [0.0, 0.0373, -0.0], [-0.0, -0.0, 0.0373]], "total_site_moment_bohr_magnetons": -0.7, "start_made_by": "relaxation in the learned potential PET-OMat", "start_angstrom": {"symbols": ["Cr", "Pt", "Pt", "Pt", "Pt", "Pt", "Pt", "Pt", "Pt", "Pt", "Pt", "Pt", "Pt", "Pt", "Pt", "Pt", "Pt", "Pt", "Pt", "Pt", "Pt", "Pt", "Pt", "Pt", "Pt", "Pt", "Pt", "Pt", "Pt", "Pt", "Pt", "Pt", "Pt", "Pt", "Pt", "Pt", "Pt", "Pt", "Pt", "Pt", "Pt", "Pt", "Pt", "Pt", "Pt", "Pt", "Pt", "Pt", "Pt", "Pt", "Pt", "Pt", "Pt", "Pt", "Pt", "Pt", "Pt", "Pt", "Pt", "Pt", "Pt", "Pt", "Pt", "Pt", "Pt", "Pt", "Pt", "Pt", "Pt", "Pt", "Pt", "Pt", "Pt", "Pt", "Pt", "Pt", "Pt", "Pt", "Pt", "Pt", "Pt", "Pt", "Pt", "Pt", "Pt", "Pt", "Pt", "Pt", "Pt", "Pt", "Pt", "Pt", "Pt", "Pt", "Pt", "Pt", "Pt", "Pt", "Pt", "Pt", "Pt", "Pt", "Pt", "Pt", "Pt", "Pt", "Pt", "Pt"], "cell": [[11.8194, 0.0, 0.0], [0.0, 11.8194, 0.0], [0.0, 0.0, 11.8194]], "positions": [[0.001142, 0.002503, 0.005775], [0.001142, 1.928996, 1.932268], [1.927635, 0.002503, 1.932268], [1.927635, 1.928996, 0.005775], [0.001142, 0.002503, 3.95517], [0.001142, 1.976737, 5.915475], [1.975376, 0.002503, 5.915475], [1.961411, 1.962773, 3.931841], [0.001142, 0.002503, 7.87578], [0.001142, 1.928996, 9.898682], [1.927635, 0.002503, 9.898682], [1.961411, 1.962773, 7.899109], [0.001142, 3.951898, 0.005775], [0.001142, 5.912203, 1.980009], [1.961411, 3.928569, 1.966045], [1.975376, 5.912203, 0.005775], [0.001142, 3.936481, 3.939753], [0.001142, 5.912203, 5.915475], [1.969228, 3.938807, 5.915475], [1.969228, 5.912203, 3.942079], [0.001142, 3.936481, 7.891197], [0.001142, 5.912203, 9.850941], [1.961411, 3.928569, 9.864905], [1.969228, 5.912203, 7.888871], [0.001142, 7.872508, 0.005775], [0.001142, 9.89541, 1.932268], [1.961411, 7.895837, 1.966045], [1.927635, 9.89541, 0.005775], [0.001142, 7.887925, 3.939753], [0.001142, 9.847669, 5.915475], [1.969228, 7.885599, 5.915475], [1.961411, 9.861634, 3.931841], [0.001142, 7.887925, 7.891197], [0.001142, 9.89541, 9.898682], [1.961411, 7.895837, 9.864905], [1.961411, 9.861634, 7.899109], [3.950537, 0.002503, 0.005775], [3.927207, 1.962773, 1.966045], [5.910842, 0.002503, 1.980009], [5.910842, 1.976737, 0.005775], [3.935119, 0.002503, 3.939753], [3.937445, 1.97059, 5.915475], [5.910842, 0.002503, 5.915475], [5.910842, 1.97059, 3.942079], [3.935119, 0.002503, 7.891197], [3.927207, 1.962773, 9.864905], [5.910842, 0.002503, 9.850941], [5.910842, 1.97059, 7.888871], [3.935119, 3.936481, 0.005775], [3.937445, 5.912203, 1.973862], [5.910842, 3.938807, 1.973862], [5.910842, 5.912203, 0.005775], [3.935376, 3.936738, 3.94001], [3.938704, 5.912203, 5.915475], [5.910842, 3.940066, 5.915475], [5.910842, 5.912203, 3.943338], [3.935376, 3.936738, 7.89094], [3.937445, 5.912203, 9.857088], [5.910842, 3.938807, 9.857088], [5.910842, 5.912203, 7.887612], [3.935119, 7.887925, 0.005775], [3.927207, 9.861634, 1.966045], [5.910842, 7.885599, 1.973862], [5.910842, 9.847669, 0.005775], [3.935376, 7.887669, 3.94001], [3.937445, 9.853817, 5.915475], [5.910842, 7.88434, 5.915475], [5.910842, 9.853817, 3.942079], [3.935376, 7.887669, 7.89094], [3.927207, 9.861634, 9.864905], [5.910842, 7.885599, 9.857088], [5.910842, 9.853817, 7.888871], [7.871147, 0.002503, 0.005775], [7.894476, 1.962773, 1.966045], [9.894048, 0.002503, 1.932268], [9.894048, 1.928996, 0.005775], [7.886564, 0.002503, 3.939753], [7.884238, 1.97059, 5.915475], [9.846307, 0.002503, 5.915475], [9.860272, 1.962773, 3.931841], [7.886564, 0.002503, 7.891197], [7.894476, 1.962773, 9.864905], [9.894048, 0.002503, 9.898682], [9.860272, 1.962773, 7.899109], [7.886564, 3.936481, 0.005775], [7.884238, 5.912203, 1.973862], [9.860272, 3.928569, 1.966045], [9.846307, 5.912203, 0.005775], [7.886307, 3.936738, 3.94001], [7.882979, 5.912203, 5.915475], [9.852455, 3.938807, 5.915475], [9.852455, 5.912203, 3.942079], [7.886307, 3.936738, 7.89094], [7.884238, 5.912203, 9.857088], [9.860272, 3.928569, 9.864905], [9.852455, 5.912203, 7.888871], [7.886564, 7.887925, 0.005775], [7.894476, 9.861634, 1.966045], [9.860272, 7.895837, 1.966045], [9.894048, 9.89541, 0.005775], [7.886307, 7.887669, 3.94001], [7.884238, 9.853817, 5.915475], [9.852455, 7.885599, 5.915475], [9.860272, 9.861634, 3.931841], [7.886307, 7.887669, 7.89094], [7.894476, 9.861634, 9.864905], [9.860272, 7.895837, 9.864905], [9.860272, 9.861634, 7.899109]]}, "relaxed_by_dft_angstrom": {"symbols": ["Cr", "Pt", "Pt", "Pt", "Pt", "Pt", "Pt", "Pt", "Pt", "Pt", "Pt", "Pt", "Pt", "Pt", "Pt", "Pt", "Pt", "Pt", "Pt", "Pt", "Pt", "Pt", "Pt", "Pt", "Pt", "Pt", "Pt", "Pt", "Pt", "Pt", "Pt", "Pt", "Pt", "Pt", "Pt", "Pt", "Pt", "Pt", "Pt", "Pt", "Pt", "Pt", "Pt", "Pt", "Pt", "Pt", "Pt", "Pt", "Pt", "Pt", "Pt", "Pt", "Pt", "Pt", "Pt", "Pt", "Pt", "Pt", "Pt", "Pt", "Pt", "Pt", "Pt", "Pt", "Pt", "Pt", "Pt", "Pt", "Pt", "Pt", "Pt", "Pt", "Pt", "Pt", "Pt", "Pt", "Pt", "Pt", "Pt", "Pt", "Pt", "Pt", "Pt", "Pt", "Pt", "Pt", "Pt", "Pt", "Pt", "Pt", "Pt", "Pt", "Pt", "Pt", "Pt", "Pt", "Pt", "Pt", "Pt", "Pt", "Pt", "Pt", "Pt", "Pt", "Pt", "Pt", "Pt", "Pt"], "cell": [[11.8194, 0.0, 0.0], [0.0, 11.8194, 0.0], [0.0, 0.0, 11.8194]], "positions": [[0.001142, 0.002503, 0.005775], [0.001142, 1.94584, 1.949111], [1.944478, 0.002503, 1.949111], [1.944478, 1.94584, 0.005775], [0.001142, 0.002503, 3.949746], [0.001142, 1.974975, 5.915475], [1.973614, 0.002503, 5.915475], [1.963676, 1.965038, 3.935833], [0.001142, 0.002503, 7.881204], [0.001142, 1.94584, 9.881839], [1.944478, 0.002503, 9.881839], [1.963676, 1.965038, 7.895117], [0.001142, 3.946475, 0.005775], [0.001142, 5.912203, 1.978247], [1.963676, 3.932561, 1.968309], [1.973614, 5.912203, 0.005775], [0.001142, 3.94551, 3.948781], [0.001142, 5.912203, 5.915475], [1.971987, 3.939344, 5.915475], [1.971987, 5.912203, 3.942616], [0.001142, 3.94551, 7.882169], [0.001142, 5.912203, 9.852703], [1.963676, 3.932561, 9.862641], [1.971987, 5.912203, 7.888334], [0.001142, 7.877932, 0.005775], [0.001142, 9.878567, 1.949111], [1.963676, 7.891845, 1.968309], [1.944478, 9.878567, 0.005775], [0.001142, 7.878897, 3.948781], [0.001142, 9.849431, 5.915475], [1.971987, 7.885062, 5.915475], [1.963676, 9.859369, 3.935833], [0.001142, 7.878897, 7.882169], [0.001142, 9.878567, 9.881839], [1.963676, 7.891845, 9.862641], [1.963676, 9.859369, 7.895117], [3.945113, 0.002503, 0.005775], [3.9312, 1.965038, 1.968309], [5.910842, 0.002503, 1.978247], [5.910842, 1.974975, 0.005775], [3.944148, 0.002503, 3.948781], [3.937983, 1.973348, 5.915475], [5.910842, 0.002503, 5.915475], [5.910842, 1.973348, 3.942616], [3.944148, 0.002503, 7.882169], [3.9312, 1.965038, 9.862641], [5.910842, 0.002503, 9.852703], [5.910842, 1.973348, 7.888334], [3.944148, 3.94551, 0.005775], [3.937983, 5.912203, 1.97662], [5.910842, 3.939344, 1.97662], [5.910842, 5.912203, 0.005775], [3.935607, 3.936969, 3.940241], [3.939972, 5.912203, 5.915475], [5.910842, 3.941333, 5.915475], [5.910842, 5.912203, 3.944605], [3.935607, 3.936969, 7.890709], [3.937983, 5.912203, 9.85433], [5.910842, 3.939344, 9.85433], [5.910842, 5.912203, 7.886345], [3.944148, 7.878897, 0.005775], [3.9312, 9.859369, 1.968309], [5.910842, 7.885062, 1.97662], [5.910842, 9.849431, 0.005775], [3.935607, 7.887438, 3.940241], [3.937983, 9.851058, 5.915475], [5.910842, 7.883073, 5.915475], [5.910842, 9.851058, 3.942616], [3.935607, 7.887438, 7.890709], [3.9312, 9.859369, 9.862641], [5.910842, 7.885062, 9.85433], [5.910842, 9.851058, 7.888334], [7.87657, 0.002503, 0.005775], [7.890484, 1.965038, 1.968309], [9.877205, 0.002503, 1.949111], [9.877205, 1.94584, 0.005775], [7.877535, 0.002503, 3.948781], [7.883701, 1.973348, 5.915475], [9.848069, 0.002503, 5.915475], [9.858007, 1.965038, 3.935833], [7.877535, 0.002503, 7.882169], [7.890484, 1.965038, 9.862641], [9.877205, 0.002503, 9.881839], [9.858007, 1.965038, 7.895117], [7.877535, 3.94551, 0.005775], [7.883701, 5.912203, 1.97662], [9.858007, 3.932561, 1.968309], [9.848069, 5.912203, 0.005775], [7.886076, 3.936969, 3.940241], [7.881711, 5.912203, 5.915475], [9.849697, 3.939344, 5.915475], [9.849697, 5.912203, 3.942616], [7.886076, 3.936969, 7.890709], [7.883701, 5.912203, 9.85433], [9.858007, 3.932561, 9.862641], [9.849697, 5.912203, 7.888334], [7.877535, 7.878897, 0.005775], [7.890484, 9.859369, 1.968309], [9.858007, 7.891845, 1.968309], [9.877205, 9.878567, 0.005775], [7.886076, 7.887438, 3.940241], [7.883701, 9.851058, 5.915475], [9.849697, 7.885062, 5.915475], [9.858007, 9.859369, 3.935833], [7.886076, 7.887438, 7.890709], [7.890484, 9.859369, 9.862641], [9.858007, 7.891845, 9.862641], [9.858007, 9.859369, 7.895117]]}}, {"cell": "clean Σ5(210) tilt boundary", "k_mesh": [4, 4, 2], "energy_eV": -1103228.8338448205, "stress_GPa": [[5.284, 0.005, -0.0001], [0.005, 3.7323, -0.0756], [-0.0001, -0.0756, -1.5503]], "total_site_moment_bohr_magnetons": 0.0, "start_made_by": "relaxation in the learned potential PET-OMat", "start_angstrom": {"symbols": ["Pt", "Pt", "Pt", "Pt", "Pt", "Pt", "Pt", "Pt", "Pt", "Pt", "Pt", "Pt", "Pt", "Pt", "Pt", "Pt", "Pt", "Pt", "Pt", "Pt", "Pt", "Pt", "Pt", "Pt", "Pt", "Pt", "Pt", "Pt", "Pt", "Pt", "Pt", "Pt", "Pt", "Pt", "Pt", "Pt", "Pt", "Pt", "Pt", "Pt", "Pt", "Pt", "Pt", "Pt", "Pt", "Pt", "Pt", "Pt", "Pt", "Pt", "Pt", "Pt", "Pt", "Pt", "Pt", "Pt", "Pt", "Pt", "Pt", "Pt", "Pt", "Pt", "Pt", "Pt", "Pt", "Pt", "Pt", "Pt", "Pt", "Pt", "Pt", "Pt", "Pt", "Pt", "Pt", "Pt", "Pt", "Pt", "Pt", "Pt", "Pt", "Pt", "Pt", "Pt", "Pt", "Pt", "Pt", "Pt"], "cell": [[7.8796, 0.0, 0.0], [0.0, 8.809661, 0.0], [1.9699, 1.321449, 20.163874]], "positions": [[4.420425, 8.940608, 15.567156], [6.389138, 1.971275, 16.802819], [4.419363, 3.713237, 17.410833], [4.419332, 9.838997, 18.395701], [6.389177, 2.865525, 19.31274], [0.479443, 7.724606, 0.01131], [2.449308, 0.690646, 0.873755], [4.419154, 2.526835, 1.790793], [4.419123, 8.652595, 2.775661], [2.449347, 1.584896, 3.383676], [2.44816, 7.830054, 4.619339], [2.450258, 1.742711, 14.331318], [4.420389, 3.486267, 13.748027], [2.449947, 5.22453, 12.743186], [2.449637, 2.652631, 11.829232], [4.419395, 4.417099, 10.988842], [8.359043, 1.778086, 10.093247], [2.449191, 3.543902, 9.197652], [4.418948, 5.308371, 8.357262], [4.418639, 2.736472, 7.443308], [2.448196, 4.474734, 6.438467], [2.448428, 1.81346, 5.855177], [6.390325, 4.535777, 15.567156], [8.359038, 6.376106, 16.802819], [6.389263, 8.118067, 17.410833], [6.389232, 5.434167, 18.395701], [8.359077, 7.270356, 19.31274], [2.449343, 3.319776, 0.01131], [4.419208, 5.095476, 0.873755], [6.389054, 6.931665, 1.790793], [6.389023, 4.247765, 2.775661], [4.419247, 5.989726, 3.383676], [4.41806, 3.425224, 4.619339], [4.420158, 6.147541, 14.331318], [6.390289, 7.891098, 13.748027], [4.419847, 9.62936, 12.743186], [4.419537, 7.057461, 11.829232], [6.389295, 8.82193, 10.988842], [2.449343, 6.182916, 10.093247], [4.419091, 7.948732, 9.197652], [6.388848, 0.90354, 8.357262], [6.388539, 7.141302, 7.443308], [4.418096, 8.879565, 6.438467], [4.418328, 6.21829, 5.855177], [8.360225, 8.940608, 15.567156], [2.449338, 1.971275, 16.802819], [8.359163, 3.713237, 17.410833], [8.359132, 9.838997, 18.395701], [2.449377, 2.865525, 19.31274], [4.419243, 7.724606, 0.01131], [6.389108, 0.690646, 0.873755], [0.479354, 2.526835, 1.790793], [0.479323, 8.652595, 2.775661], [6.389147, 1.584896, 3.383676], [6.38796, 7.830054, 4.619339], [6.390058, 1.742711, 14.331318], [8.360189, 3.486267, 13.748027], [6.389747, 5.22453, 12.743186], [6.389437, 2.652631, 11.829232], [8.359195, 4.417099, 10.988842], [4.419243, 1.778086, 10.093247], [6.388991, 3.543902, 9.197652], [8.358748, 5.308371, 8.357262], [8.358439, 2.736472, 7.443308], [6.387996, 4.474734, 6.438467], [6.388228, 1.81346, 5.855177], [2.450525, 4.535777, 15.567156], [4.419238, 6.376106, 16.802819], [2.449463, 8.118067, 17.410833], [2.449432, 5.434167, 18.395701], [4.419277, 7.270356, 19.31274], [6.389143, 3.319776, 0.01131], [0.479408, 5.095476, 0.873755], [2.449254, 6.931665, 1.790793], [2.449223, 4.247765, 2.775661], [0.479447, 5.989726, 3.383676], [0.47826, 3.425224, 4.619339], [8.359958, 6.147541, 14.331318], [2.450489, 7.891098, 13.748027], [8.359647, 9.62936, 12.743186], [8.359337, 7.057461, 11.829232], [2.449495, 8.82193, 10.988842], [6.389143, 6.182916, 10.093247], [8.358891, 7.948732, 9.197652], [2.449048, 0.90354, 8.357262], [2.448739, 7.141302, 7.443308], [8.357896, 8.879565, 6.438467], [8.358128, 6.21829, 5.855177]]}, "relaxed_by_dft_angstrom": {"symbols": ["Pt", "Pt", "Pt", "Pt", "Pt", "Pt", "Pt", "Pt", "Pt", "Pt", "Pt", "Pt", "Pt", "Pt", "Pt", "Pt", "Pt", "Pt", "Pt", "Pt", "Pt", "Pt", "Pt", "Pt", "Pt", "Pt", "Pt", "Pt", "Pt", "Pt", "Pt", "Pt", "Pt", "Pt", "Pt", "Pt", "Pt", "Pt", "Pt", "Pt", "Pt", "Pt", "Pt", "Pt", "Pt", "Pt", "Pt", "Pt", "Pt", "Pt", "Pt", "Pt", "Pt", "Pt", "Pt", "Pt", "Pt", "Pt", "Pt", "Pt", "Pt", "Pt", "Pt", "Pt", "Pt", "Pt", "Pt", "Pt", "Pt", "Pt", "Pt", "Pt", "Pt", "Pt", "Pt", "Pt", "Pt", "Pt", "Pt", "Pt", "Pt", "Pt", "Pt", "Pt", "Pt", "Pt", "Pt", "Pt"], "cell": [[7.8796, 0.0, 0.0], [0.0, 8.809661, 0.0], [1.9699, 1.321449, 20.163874]], "positions": [[4.418885, 8.900562, 15.565268], [6.38922, 1.964491, 16.80086], [4.419169, 3.714616, 17.413106], [4.419176, 9.846449, 18.402788], [6.389084, 2.867283, 19.309547], [0.479443, 7.724607, 0.01131], [2.449401, 0.688888, 0.876948], [4.41931, 2.519383, 1.783707], [4.419316, 8.651215, 2.773388], [2.449265, 1.59168, 3.385634], [2.449701, 7.8701, 4.621226], [2.449333, 1.714236, 14.336395], [4.419274, 3.464528, 13.737968], [2.449259, 5.21137, 12.732208], [2.449268, 2.638514, 11.83629], [4.41917, 4.408812, 10.97956], [8.359043, 1.778085, 10.093247], [2.449416, 3.552189, 9.206934], [4.419317, 5.322488, 8.350204], [4.419327, 2.749631, 7.454286], [2.449311, 4.496473, 6.448527], [2.449353, 1.841935, 5.8501], [6.388785, 4.495732, 15.565268], [8.35912, 6.369321, 16.80086], [6.389069, 8.119447, 17.413106], [6.389076, 5.441619, 18.402788], [8.358984, 7.272113, 19.309547], [2.449343, 3.319776, 0.01131], [4.419301, 5.093718, 0.876948], [6.38921, 6.924213, 1.783707], [6.389216, 4.246385, 2.773388], [4.419165, 5.99651, 3.385634], [4.419601, 3.465269, 4.621226], [4.419233, 6.119067, 14.336395], [6.389174, 7.869359, 13.737968], [4.419159, 9.616201, 12.732208], [4.419168, 7.043344, 11.83629], [6.38907, 8.813643, 10.97956], [2.449343, 6.182916, 10.093247], [4.419316, 7.95702, 9.206934], [6.389217, 0.917657, 8.350204], [6.389227, 7.154462, 7.454286], [4.419211, 8.901304, 6.448527], [4.419253, 6.246765, 5.8501], [8.358685, 8.900562, 15.565268], [2.44942, 1.964491, 16.80086], [8.358969, 3.714616, 17.413106], [8.358976, 9.846449, 18.402788], [2.449284, 2.867283, 19.309547], [4.419243, 7.724607, 0.01131], [6.389201, 0.688888, 0.876948], [0.47951, 2.519383, 1.783707], [0.479516, 8.651215, 2.773388], [6.389065, 1.59168, 3.385634], [6.389501, 7.8701, 4.621226], [6.389133, 1.714236, 14.336395], [8.359074, 3.464528, 13.737968], [6.389059, 5.21137, 12.732208], [6.389068, 2.638514, 11.83629], [8.35897, 4.408812, 10.97956], [4.419243, 1.778085, 10.093247], [6.389216, 3.552189, 9.206934], [8.359117, 5.322488, 8.350204], [8.359127, 2.749631, 7.454286], [6.389111, 4.496473, 6.448527], [6.389153, 1.841935, 5.8501], [2.448985, 4.495732, 15.565268], [4.41932, 6.369321, 16.80086], [2.449269, 8.119447, 17.413106], [2.449276, 5.441619, 18.402788], [4.419184, 7.272113, 19.309547], [6.389143, 3.319776, 0.01131], [0.479501, 5.093718, 0.876948], [2.44941, 6.924213, 1.783707], [2.449416, 4.246385, 2.773388], [0.479365, 5.99651, 3.385634], [0.479801, 3.465269, 4.621226], [8.359033, 6.119067, 14.336395], [2.449374, 7.869359, 13.737968], [8.358959, 9.616201, 12.732208], [8.358968, 7.043344, 11.83629], [2.44927, 8.813643, 10.97956], [6.389143, 6.182916, 10.093247], [8.359116, 7.95702, 9.206934], [2.449417, 0.917657, 8.350204], [2.449427, 7.154462, 7.454286], [8.359011, 8.901304, 6.448527], [8.359053, 6.246765, 5.8501]]}}, {"cell": "Σ5(210) tilt boundary with one Cr", "site": "in place of one Pt, 0.0 Å from site 8, 12 neighbours at 2.65–2.83 Å and the next at 3.90, +3.0 µB", "energy_from_the_grain_eV": -0.007, "dft_version": "0.2.0", "k_mesh": [4, 4, 2], "energy_eV": -1094076.184894071, "stress_GPa": [[5.4395, 0.001, 0.0022], [0.001, 3.9159, -0.1805], [0.0022, -0.1805, -1.0285]], "total_site_moment_bohr_magnetons": 1.18, "start_made_by": "relaxation in the learned potential PET-OMat", "start_angstrom": {"symbols": ["Pt", "Pt", "Pt", "Pt", "Pt", "Pt", "Pt", "Pt", "Pt", "Pt", "Pt", "Pt", "Pt", "Pt", "Cr", "Pt", "Pt", "Pt", "Pt", "Pt", "Pt", "Pt", "Pt", "Pt", "Pt", "Pt", "Pt", "Pt", "Pt", "Pt", "Pt", "Pt", "Pt", "Pt", "Pt", "Pt", "Pt", "Pt", "Pt", "Pt", "Pt", "Pt", "Pt", "Pt", "Pt", "Pt", "Pt", "Pt", "Pt", "Pt", "Pt", "Pt", "Pt", "Pt", "Pt", "Pt", "Pt", "Pt", "Pt", "Pt", "Pt", "Pt", "Pt", "Pt", "Pt", "Pt", "Pt", "Pt", "Pt", "Pt", "Pt", "Pt", "Pt", "Pt", "Pt", "Pt", "Pt", "Pt", "Pt", "Pt", "Pt", "Pt", "Pt", "Pt", "Pt", "Pt", "Pt", "Pt"], "cell": [[7.8796, 0.0, 0.0], [0.0, 8.809661, 0.0], [1.9699, 1.321449, 20.163874]], "positions": [[4.412494, 8.905195, 15.536073], [6.39428, 2.018336, 16.791872], [4.429904, 3.780273, 17.408375], [4.419736, 9.900167, 18.390173], [6.396309, 2.916916, 19.304696], [0.484172, 7.771861, 0.007548], [2.457824, 0.730922, 0.873008], [4.425142, 2.562483, 1.787873], [4.427739, 8.692119, 2.776396], [2.456051, 1.623514, 3.383153], [2.449504, 7.864252, 4.628298], [2.444457, 1.645415, 14.30503], [4.375463, 3.395858, 13.686331], [2.444984, 5.100826, 12.718969], [2.446459, 2.613406, 11.823587], [4.37311, 4.341178, 11.008199], [8.400544, 1.76206, 10.146079], [2.44507, 3.498872, 9.275483], [4.411971, 5.293142, 8.384397], [4.410379, 2.708586, 7.487179], [2.445063, 4.465989, 6.494473], [2.444254, 1.830664, 5.847518], [6.388227, 4.507318, 15.558004], [8.369181, 6.4356, 16.791677], [6.393259, 8.181089, 17.405816], [6.393947, 5.500464, 18.396848], [8.366647, 7.321751, 19.306822], [2.455593, 3.366504, 0.01359], [4.424826, 5.137904, 0.881315], [6.394232, 6.964317, 1.786493], [6.393597, 4.291512, 2.786217], [4.41986, 6.040289, 3.39369], [4.423441, 3.484862, 4.643561], [4.407189, 6.043095, 14.335556], [6.386471, 7.81985, 13.732956], [4.38769, 9.610794, 12.714378], [4.397156, 7.011991, 11.849374], [6.3846, 8.787124, 10.990666], [2.444832, 6.163601, 10.104311], [4.40366, 7.947655, 9.224512], [6.384319, 0.897154, 8.376117], [6.384939, 7.13402, 7.483058], [4.408207, 8.865348, 6.44627], [4.426637, 6.20331, 5.867195], [8.359966, 8.906217, 15.536992], [2.456684, 2.04542, 16.780608], [8.357244, 3.779422, 17.408726], [8.368458, 9.90106, 18.390213], [2.453725, 2.917407, 19.310139], [4.425557, 7.770044, 0.005421], [6.392661, 0.731467, 0.878075], [0.484244, 2.56034, 1.787271], [0.480574, 8.69292, 2.777057], [6.394695, 1.636646, 3.393471], [6.387903, 7.879485, 4.637847], [6.384142, 1.675288, 14.331656], [8.393785, 3.395991, 13.688399], [6.385318, 5.171172, 12.722284], [6.384987, 2.603373, 11.845154], [8.396892, 4.340508, 11.008818], [4.368552, 1.762468, 10.147238], [6.384764, 3.517357, 9.251093], [8.358147, 5.292731, 8.384285], [8.359807, 2.708485, 7.487571], [6.385144, 4.454328, 6.507076], [6.385706, 1.80931, 5.867175], [2.447095, 4.504705, 15.569289], [4.420377, 6.436095, 16.79133], [2.45281, 8.192144, 17.400018], [2.454402, 5.495927, 18.401632], [4.42261, 7.321392, 19.30681], [6.394149, 3.367747, 0.014116], [0.485244, 5.137261, 0.883076], [2.454228, 6.966456, 1.781989], [2.453805, 4.283584, 2.787178], [0.489903, 6.041756, 3.393973], [0.47397, 3.48483, 4.640933], [8.363819, 6.043279, 14.335658], [2.445378, 7.804922, 13.756309], [8.382105, 9.611326, 12.713971], [8.373079, 7.012013, 11.84921], [2.444928, 8.83291, 11.006547], [6.385281, 6.156396, 10.116899], [8.365539, 7.947748, 9.224222], [2.445207, 0.884492, 8.341164], [2.44523, 7.117838, 7.459799], [8.362879, 8.86471, 6.44615], [8.342257, 6.202922, 5.867261]]}, "relaxed_by_dft_angstrom": {"symbols": ["Pt", "Pt", "Pt", "Pt", "Pt", "Pt", "Pt", "Pt", "Pt", "Pt", "Pt", "Pt", "Pt", "Pt", "Cr", "Pt", "Pt", "Pt", "Pt", "Pt", "Pt", "Pt", "Pt", "Pt", "Pt", "Pt", "Pt", "Pt", "Pt", "Pt", "Pt", "Pt", "Pt", "Pt", "Pt", "Pt", "Pt", "Pt", "Pt", "Pt", "Pt", "Pt", "Pt", "Pt", "Pt", "Pt", "Pt", "Pt", "Pt", "Pt", "Pt", "Pt", "Pt", "Pt", "Pt", "Pt", "Pt", "Pt", "Pt", "Pt", "Pt", "Pt", "Pt", "Pt", "Pt", "Pt", "Pt", "Pt", "Pt", "Pt", "Pt", "Pt", "Pt", "Pt", "Pt", "Pt", "Pt", "Pt", "Pt", "Pt", "Pt", "Pt", "Pt", "Pt", "Pt", "Pt", "Pt", "Pt"], "cell": [[7.8796, 0.0, 0.0], [0.0, 8.809661, 0.0], [1.9699, 1.321449, 20.163874]], "positions": [[4.415535, 8.889868, 15.53588], [6.39236, 2.038817, 16.789134], [4.422025, 3.779452, 17.415889], [4.421292, 9.899915, 18.386426], [6.392846, 2.918503, 19.307627], [0.482115, 7.774895, 0.002841], [2.455334, 0.736467, 0.873629], [4.423047, 2.570984, 1.788102], [4.424344, 8.70454, 2.76847], [2.452723, 1.641753, 3.382341], [2.450469, 7.880674, 4.61963], [2.447187, 1.641887, 14.328273], [4.406232, 3.396958, 13.728376], [2.447086, 5.100478, 12.731293], [2.447174, 2.595799, 11.851712], [4.395336, 4.347384, 11.012323], [8.378907, 1.750387, 10.129326], [2.446439, 3.492007, 9.268876], [4.411245, 5.286129, 8.385845], [4.411863, 2.705343, 7.479925], [2.446039, 4.454328, 6.482841], [2.447216, 1.814002, 5.849698], [6.388764, 4.569455, 15.596196], [8.360364, 6.431886, 16.796864], [6.391254, 8.189117, 17.402392], [6.391643, 5.502609, 18.409308], [8.363732, 7.324348, 19.307813], [2.452429, 3.372063, 0.016393], [4.42274, 5.145161, 0.885751], [6.39233, 6.971331, 1.78178], [6.391074, 4.301674, 2.787054], [4.419487, 6.060046, 3.394822], [4.423872, 3.499843, 4.641597], [4.395651, 6.053104, 14.335554], [6.387237, 7.797952, 13.726021], [4.395429, 9.600365, 12.722525], [4.402652, 7.008516, 11.838342], [6.386462, 8.78824, 10.982422], [2.446357, 6.139644, 10.110593], [4.4037, 7.938203, 9.212042], [6.38676, 0.882779, 8.351029], [6.38683, 7.120643, 7.469417], [4.413677, 8.856535, 6.435557], [4.418906, 6.193239, 5.870658], [8.360966, 8.889842, 15.535763], [2.452653, 2.040035, 16.795802], [8.360634, 3.779607, 17.416022], [8.362708, 9.900409, 18.387201], [2.451619, 2.918192, 19.314982], [4.422622, 7.773258, 0.000918], [6.389453, 0.736332, 0.877102], [0.481826, 2.567858, 1.785904], [0.479903, 8.703478, 2.769047], [6.392507, 1.64607, 3.389012], [6.38916, 7.878543, 4.628087], [6.386681, 1.644915, 14.337415], [8.367907, 3.396834, 13.728854], [6.386793, 5.169184, 12.738772], [6.38672, 2.602859, 11.853499], [8.377436, 4.347427, 11.012685], [4.394254, 1.750396, 10.128983], [6.386678, 3.513249, 9.245007], [8.361607, 5.286112, 8.385226], [8.361712, 2.704942, 7.479653], [6.387807, 4.451523, 6.504721], [6.386144, 1.810266, 5.860295], [2.448664, 4.494188, 15.560084], [4.423503, 6.43226, 16.796755], [2.450891, 8.183006, 17.399506], [2.452263, 5.496835, 18.403661], [4.420191, 7.323891, 19.30773], [6.392221, 3.372378, 0.016416], [0.482083, 5.144725, 0.886437], [2.452157, 6.972006, 1.778633], [2.452498, 4.297495, 2.786901], [0.48547, 6.057669, 3.394835], [0.475568, 3.493129, 4.637269], [8.378508, 6.053025, 14.335526], [2.447315, 7.816731, 13.732519], [8.378221, 9.600449, 12.722755], [8.370537, 7.00862, 11.838486], [2.446689, 8.81692, 10.991585], [6.386795, 6.163832, 10.10845], [8.369326, 7.938482, 9.211849], [2.446732, 0.885725, 8.346094], [2.446686, 7.118664, 7.459673], [8.360493, 8.857078, 6.434827], [8.353906, 6.193717, 5.869711]]}}, {"cell": "Σ5(210) tilt boundary with one Cr", "site": "in place of one Pt, 0.0 Å from site 2, 10 neighbours at 2.38–2.99 Å and the next at 3.78, +2.6 µB", "energy_from_the_grain_eV": 0.027, "dft_version": "0.2.0", "k_mesh": [4, 4, 2], "energy_eV": -1094076.1491768935, "stress_GPa": [[5.5491, 0.0032, 0.0023], [0.0032, 4.2035, -0.1092], [0.0023, -0.1092, -0.9165]], "total_site_moment_bohr_magnetons": 0.4, "start_made_by": "relaxation in the learned potential PET-OMat", "start_angstrom": {"symbols": ["Pt", "Pt", "Pt", "Pt", "Pt", "Pt", "Pt", "Pt", "Pt", "Pt", "Pt", "Pt", "Pt", "Pt", "Pt", "Pt", "Pt", "Pt", "Pt", "Pt", "Pt", "Pt", "Pt", "Pt", "Pt", "Pt", "Pt", "Pt", "Pt", "Pt", "Pt", "Pt", "Pt", "Pt", "Pt", "Pt", "Pt", "Pt", "Pt", "Pt", "Pt", "Pt", "Pt", "Pt", "Pt", "Pt", "Pt", "Pt", "Pt", "Pt", "Pt", "Pt", "Pt", "Pt", "Pt", "Pt", "Pt", "Pt", "Pt", "Pt", "Pt", "Pt", "Pt", "Pt", "Pt", "Pt", "Pt", "Cr", "Pt", "Pt", "Pt", "Pt", "Pt", "Pt", "Pt", "Pt", "Pt", "Pt", "Pt", "Pt", "Pt", "Pt", "Pt", "Pt", "Pt", "Pt", "Pt", "Pt"], "cell": [[7.8796, 0.0, 0.0], [0.0, 8.809661, 0.0], [1.9699, 1.321449, 20.163874]], "positions": [[4.417228, 8.768767, 15.564817], [6.397084, 1.95815, 16.814192], [4.420734, 3.764173, 17.370353], [4.422717, 9.878413, 18.403647], [6.380764, 2.913881, 19.311845], [0.488571, 7.736462, -0.010969], [2.453051, 0.693524, 0.88054], [4.412128, 2.530067, 1.798875], [4.423302, 8.65378, 2.768003], [2.452614, 1.593623, 3.393051], [2.449047, 7.877988, 4.629714], [2.448852, 1.709649, 14.349663], [4.416526, 3.490086, 13.791339], [2.475497, 5.215764, 12.76191], [2.459776, 2.643514, 11.850366], [4.41611, 4.410011, 10.994908], [8.355543, 1.774581, 10.107236], [2.448744, 3.550539, 9.215577], [4.41762, 5.321449, 8.354468], [4.418291, 2.745192, 7.463006], [2.445959, 4.489407, 6.456704], [2.448465, 1.834382, 5.858507], [6.368115, 4.543298, 15.605218], [8.36207, 6.385674, 16.775024], [6.326478, 8.075685, 17.382799], [6.331888, 5.484652, 18.346191], [8.362625, 7.281445, 19.274565], [2.452868, 3.33279, 0.020602], [4.41778, 5.101094, 0.851714], [6.393101, 6.930831, 1.753076], [6.392748, 4.249791, 2.752144], [4.432293, 6.005469, 3.375033], [4.422412, 3.475698, 4.628372], [4.416541, 6.160433, 14.496527], [6.406618, 7.858976, 13.749179], [4.415439, 9.619965, 12.754843], [4.415827, 7.04056, 11.885569], [6.377895, 8.809246, 10.998991], [2.454228, 6.180139, 10.114775], [4.416914, 7.951876, 9.216343], [6.386349, 0.911336, 8.361223], [6.387204, 7.146337, 7.461837], [4.418837, 8.891442, 6.45733], [4.415399, 6.238472, 5.845721], [8.357405, 8.917822, 15.611723], [2.44909, 1.955346, 16.814139], [8.362995, 3.73915, 17.449318], [8.361971, 9.869358, 18.414566], [2.465324, 2.914237, 19.311395], [4.417511, 7.736617, -0.011021], [6.393414, 0.709493, 0.866764], [0.493348, 2.529763, 1.798807], [0.48144, 8.653418, 2.767944], [6.392781, 1.597571, 3.383943], [6.389338, 7.870454, 4.618829], [6.381014, 1.706917, 14.350099], [8.354716, 3.448506, 13.723277], [6.356179, 5.216038, 12.762262], [6.372399, 2.643119, 11.851422], [8.355875, 4.404106, 10.988074], [4.417184, 1.774703, 10.104757], [6.384599, 3.550562, 9.216243], [8.356208, 5.321461, 8.361558], [8.355992, 2.743301, 7.464026], [6.388889, 4.491102, 6.455634], [6.3856, 1.834667, 5.853735], [2.467213, 4.541785, 15.603941], [4.423605, 6.324742, 16.854676], [2.516588, 8.075426, 17.383673], [2.513073, 5.485995, 18.34586], [4.422462, 7.276812, 19.244856], [6.393123, 3.340128, 0.004754], [0.488726, 5.101044, 0.852998], [2.45262, 6.926087, 1.772273], [2.452142, 4.262551, 2.782993], [0.474298, 6.005053, 3.377956], [0.475728, 3.473821, 4.629457], [8.355219, 6.072429, 14.322389], [2.426208, 7.859167, 13.750203], [8.356075, 9.624454, 12.742548], [8.35632, 7.038771, 11.847421], [2.45417, 8.809688, 10.998763], [6.378825, 6.18027, 10.115285], [8.356009, 7.951772, 9.225023], [2.447262, 0.912145, 8.363377], [2.447385, 7.146997, 7.464235], [8.355441, 8.892618, 6.462653], [8.358658, 6.241403, 5.849576]]}, "relaxed_by_dft_angstrom": {"symbols": ["Pt", "Pt", "Pt", "Pt", "Pt", "Pt", "Pt", "Pt", "Pt", "Pt", "Pt", "Pt", "Pt", "Pt", "Pt", "Pt", "Pt", "Pt", "Pt", "Pt", "Pt", "Pt", "Pt", "Pt", "Pt", "Pt", "Pt", "Pt", "Pt", "Pt", "Pt", "Pt", "Pt", "Pt", "Pt", "Pt", "Pt", "Pt", "Pt", "Pt", "Pt", "Pt", "Pt", "Pt", "Pt", "Pt", "Pt", "Pt", "Pt", "Pt", "Pt", "Pt", "Pt", "Pt", "Pt", "Pt", "Pt", "Pt", "Pt", "Pt", "Pt", "Pt", "Pt", "Pt", "Pt", "Pt", "Pt", "Cr", "Pt", "Pt", "Pt", "Pt", "Pt", "Pt", "Pt", "Pt", "Pt", "Pt", "Pt", "Pt", "Pt", "Pt", "Pt", "Pt", "Pt", "Pt", "Pt", "Pt"], "cell": [[7.8796, 0.0, 0.0], [0.0, 8.809661, 0.0], [1.9699, 1.321449, 20.163874]], "positions": [[4.419093, 8.819722, 15.566196], [6.386518, 1.958508, 16.818165], [4.420519, 3.756147, 17.379058], [4.421031, 9.85979, 18.411368], [6.378474, 2.912808, 19.312201], [0.48805, 7.737952, -0.000288], [2.451074, 0.70571, 0.881387], [4.411343, 2.534281, 1.797989], [4.421458, 8.66176, 2.773447], [2.451581, 1.606364, 3.393189], [2.449234, 7.896389, 4.635242], [2.437796, 1.695022, 14.350094], [4.417593, 3.456017, 13.771673], [2.463637, 5.201901, 12.755073], [2.457979, 2.630762, 11.844506], [4.417365, 4.406451, 10.993246], [8.35657, 1.770405, 10.10451], [2.450476, 3.551415, 9.213142], [4.418229, 5.326088, 8.352875], [4.418072, 2.752017, 7.460432], [2.448051, 4.497201, 6.454245], [2.447726, 1.84151, 5.859811], [6.383109, 4.496511, 15.5927], [8.36099, 6.379085, 16.786543], [6.351457, 8.098387, 17.396557], [6.345371, 5.479732, 18.34471], [8.360775, 7.283105, 19.286004], [2.451115, 3.338263, 0.009217], [4.413131, 5.104376, 0.855698], [6.391407, 6.93455, 1.761702], [6.391601, 4.258131, 2.758632], [4.427134, 6.012389, 3.376237], [4.424287, 3.481831, 4.625672], [4.418089, 6.098588, 14.4456], [6.39132, 7.843525, 13.762391], [4.417696, 9.609747, 12.757367], [4.417718, 7.03826, 11.875115], [6.381828, 8.801982, 10.999333], [2.454864, 6.177378, 10.108813], [4.418071, 7.952429, 9.217883], [6.385716, 0.915491, 8.362574], [6.38773, 7.152951, 7.460039], [4.420589, 8.901011, 6.461867], [4.415366, 6.247884, 5.845797], [8.358729, 8.896222, 15.598469], [2.456171, 1.958767, 16.817825], [8.360063, 3.736313, 17.452399], [8.361015, 9.883632, 18.426107], [2.463691, 2.912794, 19.311936], [4.414567, 7.737946, -0.000303], [6.391332, 0.710762, 0.87716], [0.491309, 2.534517, 1.79887], [0.480672, 8.662489, 2.773916], [6.390979, 1.604897, 3.38614], [6.389812, 7.882635, 4.62155], [6.397698, 1.695415, 14.350369], [8.357875, 3.439202, 13.712551], [6.371827, 5.201746, 12.755498], [6.377095, 2.63062, 11.844878], [8.357358, 4.400177, 10.982267], [4.418159, 1.77243, 10.104666], [6.384564, 3.551481, 9.213422], [8.356541, 5.325432, 8.359972], [8.357144, 2.74963, 7.463448], [6.387411, 4.499758, 6.454206], [6.387297, 1.843955, 5.856224], [2.454947, 4.497505, 15.593645], [4.420935, 6.392925, 16.809812], [2.489247, 8.098674, 17.396801], [2.496126, 5.479847, 18.34541], [4.420893, 7.267932, 19.251643], [6.391181, 3.337555, 0.022927], [0.489473, 5.104755, 0.856362], [2.451014, 6.939948, 1.78157], [2.450512, 4.267989, 2.780887], [0.475765, 6.012897, 3.378402], [0.475217, 3.485839, 4.631251], [8.357725, 6.072569, 14.332172], [2.444931, 7.843381, 13.762079], [8.357545, 9.602041, 12.740012], [8.357462, 7.029695, 11.849153], [2.453145, 8.802052, 10.999015], [6.380184, 6.177195, 10.109792], [8.356801, 7.952434, 9.224037], [2.449376, 0.916241, 8.364986], [2.447596, 7.153776, 7.462455], [8.354671, 8.90043, 6.46499], [8.359389, 6.249151, 5.850248]]}}, {"cell": "Σ5(210) tilt boundary with one Cr", "site": "in place of one Pt, 0.0 Å from site 1, 10 neighbours at 2.37–2.87 Å and the next at 3.76, +2.5 µB", "energy_from_the_grain_eV": 0.075, "dft_version": "0.2.0", "k_mesh": [4, 4, 2], "energy_eV": -1094076.103156433, "stress_GPa": [[5.6747, 0.0022, -0.0023], [0.0022, 4.2191, 0.1518], [-0.0023, 0.1518, -1.0164]], "total_site_moment_bohr_magnetons": 0.25, "start_made_by": "relaxation in the learned potential PET-OMat", "start_angstrom": {"symbols": ["Pt", "Pt", "Pt", "Pt", "Pt", "Pt", "Pt", "Pt", "Pt", "Pt", "Pt", "Pt", "Pt", "Pt", "Pt", "Pt", "Pt", "Pt", "Pt", "Pt", "Pt", "Cr", "Pt", "Pt", "Pt", "Pt", "Pt", "Pt", "Pt", "Pt", "Pt", "Pt", "Pt", "Pt", "Pt", "Pt", "Pt", "Pt", "Pt", "Pt", "Pt", "Pt", "Pt", "Pt", "Pt", "Pt", "Pt", "Pt", "Pt", "Pt", "Pt", "Pt", "Pt", "Pt", "Pt", "Pt", "Pt", "Pt", "Pt", "Pt", "Pt", "Pt", "Pt", "Pt", "Pt", "Pt", "Pt", "Pt", "Pt", "Pt", "Pt", "Pt", "Pt", "Pt", "Pt", "Pt", "Pt", "Pt", "Pt", "Pt", "Pt", "Pt", "Pt", "Pt", "Pt", "Pt", "Pt", "Pt"], "cell": [[7.8796, 0.0, 0.0], [0.0, 8.809661, 0.0], [1.9699, 1.321449, 20.163874]], "positions": [[4.420098, 8.904292, 15.573521], [6.399908, 1.964093, 16.810252], [4.422432, 3.70775, 17.420279], [4.422763, 9.845669, 18.416069], [6.37857, 2.859956, 19.334923], [0.491046, 7.725046, 0.039346], [2.452363, 0.690261, 0.950816], [4.387831, 2.504757, 1.817479], [4.416757, 8.662807, 2.806409], [2.451242, 1.568856, 3.604462], [2.448535, 7.834657, 4.622045], [2.448075, 1.724812, 14.346772], [4.417311, 3.477695, 13.745483], [2.446448, 5.226897, 12.740355], [2.446643, 2.642473, 11.841085], [4.408449, 4.421835, 10.995355], [8.365653, 1.794451, 10.065018], [2.447022, 3.566873, 9.21287], [4.414063, 5.297905, 8.351773], [4.374368, 2.724151, 7.401587], [2.446599, 4.451343, 6.3987], [2.448172, 1.973967, 5.924996], [6.388388, 4.500197, 15.569371], [8.362221, 6.371739, 16.806903], [6.389198, 8.119506, 17.42819], [6.390834, 5.435016, 18.410017], [8.362253, 7.268797, 19.324849], [2.452829, 3.312328, 0.02468], [4.410211, 5.08113, 0.885582], [6.392044, 6.918871, 1.804714], [6.391471, 4.252042, 2.750644], [4.429878, 5.983398, 3.397194], [4.37181, 3.398105, 4.655889], [4.416673, 6.140326, 14.334414], [6.387294, 7.888281, 13.722189], [4.414853, 9.631879, 12.720288], [4.416402, 7.063365, 11.825864], [6.387047, 8.830507, 10.950653], [2.446838, 6.198434, 10.093841], [4.4117, 7.970675, 9.177104], [6.387375, 0.923769, 8.321948], [6.387309, 7.156186, 7.457587], [4.304179, 8.960075, 6.38717], [4.428137, 6.258414, 5.862437], [8.355569, 8.905644, 15.575617], [2.445732, 1.964423, 16.816416], [8.360825, 3.715783, 17.43417], [8.361045, 9.845379, 18.427141], [2.466418, 2.860801, 19.337033], [4.413833, 7.725101, 0.040005], [6.392203, 0.683366, 0.891589], [0.515594, 2.505355, 1.816821], [0.485989, 8.662227, 2.806063], [6.392084, 1.627868, 3.36919], [6.38888, 7.925756, 4.675352], [6.384282, 1.723272, 14.337383], [8.355684, 3.476416, 13.746429], [6.386762, 5.226471, 12.729405], [6.387134, 2.649078, 11.827013], [8.364779, 4.421966, 10.995563], [4.408297, 1.794151, 10.065482], [6.387097, 3.55241, 9.204756], [8.360021, 5.297635, 8.351877], [8.400527, 2.723995, 7.400477], [6.387914, 4.472272, 6.462966], [6.386003, 1.801651, 5.830617], [2.447087, 4.50143, 15.574199], [4.423018, 6.362677, 16.804942], [2.454071, 8.119819, 17.427686], [2.452971, 5.435414, 18.410474], [4.422648, 7.270415, 19.316809], [6.391868, 3.312882, 0.023967], [0.495361, 5.081356, 0.885495], [2.451859, 6.91101, 1.804871], [2.451959, 4.229217, 2.804548], [0.474619, 5.982131, 3.39766], [0.527957, 3.394648, 4.654649], [8.355534, 6.138208, 14.336331], [2.446013, 7.888496, 13.739424], [8.358259, 9.633125, 12.721647], [8.357201, 7.063893, 11.827125], [2.446482, 8.832911, 10.951625], [6.387265, 6.188445, 10.082189], [8.362152, 7.970552, 9.177165], [2.447008, 0.942739, 8.26111], [2.447521, 7.127045, 7.462452], [8.469846, 8.959754, 6.387817], [8.346018, 6.258727, 5.86256]]}, "relaxed_by_dft_angstrom": {"symbols": ["Pt", "Pt", "Pt", "Pt", "Pt", "Pt", "Pt", "Pt", "Pt", "Pt", "Pt", "Pt", "Pt", "Pt", "Pt", "Pt", "Pt", "Pt", "Pt", "Pt", "Pt", "Cr", "Pt", "Pt", "Pt", "Pt", "Pt", "Pt", "Pt", "Pt", "Pt", "Pt", "Pt", "Pt", "Pt", "Pt", "Pt", "Pt", "Pt", "Pt", "Pt", "Pt", "Pt", "Pt", "Pt", "Pt", "Pt", "Pt", "Pt", "Pt", "Pt", "Pt", "Pt", "Pt", "Pt", "Pt", "Pt", "Pt", "Pt", "Pt", "Pt", "Pt", "Pt", "Pt", "Pt", "Pt", "Pt", "Pt", "Pt", "Pt", "Pt", "Pt", "Pt", "Pt", "Pt", "Pt", "Pt", "Pt", "Pt", "Pt", "Pt", "Pt", "Pt", "Pt", "Pt", "Pt", "Pt", "Pt"], "cell": [[7.8796, 0.0, 0.0], [0.0, 8.809661, 0.0], [1.9699, 1.321449, 20.163874]], "positions": [[4.42101, 8.88688, 15.568068], [6.395356, 1.956935, 16.804429], [4.421707, 3.709542, 17.416337], [4.421269, 9.84792, 18.406857], [6.37795, 2.871513, 19.317456], [0.487104, 7.744238, 0.031677], [2.450885, 0.704609, 0.916809], [4.407649, 2.538492, 1.793251], [4.398094, 8.701709, 2.810552], [2.450825, 1.694892, 3.497725], [2.449264, 7.995853, 4.683786], [2.44866, 1.710957, 14.342832], [4.417608, 3.461602, 13.747162], [2.447947, 5.206035, 12.746983], [2.447898, 2.629129, 11.837249], [4.408414, 4.401218, 10.993765], [8.365113, 1.774493, 10.066856], [2.448233, 3.539524, 9.196789], [4.404144, 5.275216, 8.349314], [4.37609, 2.710315, 7.395028], [2.448948, 4.429406, 6.38429], [2.447819, 1.801438, 5.865238], [6.389463, 4.480381, 15.566639], [8.361032, 6.366495, 16.811891], [6.390052, 8.118389, 17.423484], [6.388133, 5.444346, 18.409425], [8.360213, 7.282766, 19.321809], [2.451039, 3.331239, 0.02107], [4.412893, 5.11407, 0.883259], [6.390444, 6.96473, 1.791086], [6.390756, 4.277125, 2.737016], [4.446366, 6.039035, 3.392242], [4.412157, 3.477248, 4.643724], [4.417755, 6.118547, 14.342346], [6.388271, 7.871269, 13.731631], [4.416767, 9.617719, 12.724817], [4.41599, 7.042008, 11.841229], [6.387938, 8.810919, 10.964058], [2.448001, 6.169304, 10.100908], [4.41215, 7.941248, 9.205869], [6.387853, 0.898015, 8.331483], [6.388114, 7.093612, 7.480669], [4.386814, 8.904534, 6.458982], [4.406815, 6.242027, 5.86202], [8.356118, 8.883693, 15.566382], [2.446306, 1.958932, 16.810014], [8.358327, 3.713639, 17.427944], [8.359656, 9.851518, 18.418572], [2.46325, 2.872501, 19.319682], [4.4143, 7.744181, 0.032092], [6.390253, 0.711208, 0.887045], [0.49384, 2.538596, 1.793806], [0.502508, 8.702081, 2.810237], [6.39009, 1.644279, 3.37789], [6.38946, 7.924901, 4.661761], [6.387002, 1.709895, 14.333389], [8.358349, 3.460916, 13.747166], [6.387865, 5.208011, 12.736296], [6.38785, 2.632227, 11.826388], [8.367158, 4.401338, 10.993817], [4.410663, 1.774356, 10.067338], [6.387817, 3.537164, 9.21094], [8.371969, 5.275369, 8.349469], [8.400502, 2.710356, 7.395352], [6.388198, 4.464784, 6.46536], [6.388468, 1.815958, 5.843168], [2.447706, 4.48715, 15.577793], [4.420599, 6.363291, 16.809313], [2.450361, 8.12067, 17.423551], [2.45309, 5.444796, 18.410348], [4.420803, 7.284798, 19.317677], [6.390235, 3.329223, 0.008297], [0.488483, 5.113981, 0.883044], [2.450566, 6.948819, 1.816364], [2.450507, 4.301164, 2.781054], [0.454983, 6.039397, 3.39231], [0.488168, 3.476289, 4.644305], [8.357791, 6.116347, 14.343631], [2.447986, 7.870278, 13.748988], [8.358852, 9.618746, 12.724935], [8.359682, 7.042712, 11.842177], [2.447933, 8.809499, 10.975939], [6.388012, 6.16449, 10.100522], [8.363855, 7.941145, 9.206], [2.44843, 0.92191, 8.294288], [2.448445, 7.126435, 7.472624], [8.389763, 8.904151, 6.459534], [8.369478, 6.241364, 5.862321]]}}, {"cell": "Σ5(210) tilt boundary with one Cr", "site": "interstitial, 10 neighbours at 2.45–3.05 Å and the next at 3.55, +2.3 µB", "energy_from_the_grain_eV": 0.374, "dft_version": "0.2.0", "k_mesh": [4, 4, 2], "energy_eV": -1106612.5391575126, "stress_GPa": [[3.0116, 0.0055, -0.0074], [0.0055, 1.3225, -0.0235], [-0.0074, -0.0235, -3.4113]], "total_site_moment_bohr_magnetons": 0.43, "start_made_by": "relaxation in the learned potential PET-OMat", "start_angstrom": {"symbols": ["Pt", "Pt", "Pt", "Pt", "Pt", "Pt", "Pt", "Pt", "Pt", "Pt", "Pt", "Pt", "Pt", "Pt", "Pt", "Pt", "Pt", "Pt", "Pt", "Pt", "Pt", "Pt", "Pt", "Pt", "Pt", "Pt", "Pt", "Pt", "Pt", "Pt", "Pt", "Pt", "Pt", "Pt", "Pt", "Pt", "Pt", "Pt", "Pt", "Pt", "Pt", "Pt", "Pt", "Pt", "Pt", "Pt", "Pt", "Pt", "Pt", "Pt", "Pt", "Pt", "Pt", "Pt", "Pt", "Pt", "Pt", "Pt", "Pt", "Pt", "Pt", "Pt", "Pt", "Pt", "Pt", "Pt", "Pt", "Pt", "Pt", "Pt", "Pt", "Pt", "Pt", "Pt", "Pt", "Pt", "Pt", "Pt", "Pt", "Pt", "Pt", "Pt", "Pt", "Pt", "Pt", "Pt", "Pt", "Pt", "Cr"], "cell": [[7.8796, 0.0, 0.0], [0.0, 8.809661, 0.0], [1.9699, 1.321449, 20.163874]], "positions": [[4.496866, 8.874692, 15.626547], [6.387687, 2.043536, 16.815404], [4.469284, 3.91428, 17.388777], [4.398987, 10.074459, 18.46746], [6.387617, 3.05773, 19.302967], [0.478777, 7.893169, 0.076702], [2.473137, 0.855287, 0.924663], [4.416272, 2.699737, 1.810652], [4.417674, 8.850041, 2.849946], [2.434071, 1.800864, 3.399362], [2.448012, 7.876846, 4.633281], [2.447541, 1.536779, 14.394691], [4.361009, 3.337371, 13.696267], [2.448528, 5.115727, 12.704766], [2.448306, 2.501861, 11.85219], [4.420146, 4.249057, 10.944889], [8.362088, 1.629996, 10.087321], [2.448821, 3.400755, 9.204018], [4.419719, 5.18708, 8.341474], [4.421112, 2.613422, 7.449219], [2.449525, 4.34666, 6.467505], [2.452124, 1.687953, 5.859598], [6.387636, 4.265646, 15.397127], [8.650444, 6.494294, 16.809702], [6.386888, 8.316683, 17.648092], [6.387749, 5.649954, 18.348913], [8.382323, 7.430125, 19.335554], [2.478551, 3.466593, 0.048165], [4.417971, 5.262213, 0.876419], [6.3839, 7.095611, 1.804293], [6.38636, 4.443416, 2.798157], [4.418005, 6.179376, 3.385547], [4.41582, 3.47701, 4.637424], [4.448224, 6.036828, 14.321721], [6.385912, 7.797826, 13.557168], [4.398181, 9.494464, 12.721892], [4.403869, 6.898306, 11.780303], [6.387817, 8.679445, 10.934199], [2.448889, 6.030864, 10.06724], [4.419383, 7.821618, 9.182607], [6.389026, 0.786575, 8.325519], [6.38841, 7.020833, 7.434757], [4.418784, 8.753957, 6.451636], [4.415884, 6.090636, 5.849035], [8.27543, 8.871301, 15.625418], [2.449949, 2.20543, 16.801433], [8.306371, 3.913252, 17.390558], [8.376903, 10.073859, 18.465522], [2.448964, 2.993616, 19.354246], [4.417547, 7.908129, 0.08215], [6.363468, 0.854446, 0.920543], [0.47971, 2.687048, 1.790763], [0.478055, 8.844235, 2.814689], [6.400827, 1.802483, 3.38901], [6.388119, 7.876052, 4.631662], [6.388036, 1.621898, 14.333597], [8.415196, 3.33801, 13.696921], [6.387053, 5.064132, 12.669081], [6.387955, 2.488702, 11.827962], [8.356279, 4.248817, 10.947163], [4.414414, 1.629566, 10.086949], [6.388475, 3.400816, 9.195599], [8.357708, 5.184913, 8.345708], [8.356629, 2.613452, 7.447108], [6.388143, 4.350551, 6.457797], [6.387158, 1.691695, 5.84431], [2.446459, 4.524471, 15.492084], [4.12438, 6.495785, 16.808911], [2.447609, 8.431306, 17.487213], [2.448354, 5.510713, 18.565485], [4.393205, 7.43007, 19.335609], [6.358635, 3.466262, 0.048377], [0.479142, 5.254682, 0.917193], [2.451517, 7.095427, 1.80557], [2.449079, 4.442665, 2.800372], [0.477119, 6.193105, 3.394342], [0.479588, 3.488221, 4.63699], [8.325989, 6.037311, 14.321509], [2.448412, 7.739743, 13.715558], [8.37689, 9.493878, 12.722499], [8.371796, 6.898017, 11.7807], [2.44784, 8.671818, 10.960093], [6.387951, 6.038098, 10.067103], [8.357532, 7.820833, 9.183187], [2.448295, 0.782953, 8.345862], [2.449574, 7.022482, 7.441312], [8.358961, 8.756287, 6.452886], [8.363116, 6.092093, 5.856226], [6.38757, 6.81456, 15.785024]]}, "relaxed_by_dft_angstrom": {"symbols": ["Pt", "Pt", "Pt", "Pt", "Pt", "Pt", "Pt", "Pt", "Pt", "Pt", "Pt", "Pt", "Pt", "Pt", "Pt", "Pt", "Pt", "Pt", "Pt", "Pt", "Pt", "Pt", "Pt", "Pt", "Pt", "Pt", "Pt", "Pt", "Pt", "Pt", "Pt", "Pt", "Pt", "Pt", "Pt", "Pt", "Pt", "Pt", "Pt", "Pt", "Pt", "Pt", "Pt", "Pt", "Pt", "Pt", "Pt", "Pt", "Pt", "Pt", "Pt", "Pt", "Pt", "Pt", "Pt", "Pt", "Pt", "Pt", "Pt", "Pt", "Pt", "Pt", "Pt", "Pt", "Pt", "Pt", "Pt", "Pt", "Pt", "Pt", "Pt", "Pt", "Pt", "Pt", "Pt", "Pt", "Pt", "Pt", "Pt", "Pt", "Pt", "Pt", "Pt", "Pt", "Pt", "Pt", "Pt", "Pt", "Cr"], "cell": [[7.8796, 0.0, 0.0], [0.0, 8.809661, 0.0], [1.9699, 1.321449, 20.163874]], "positions": [[4.444887, 9.005136, 15.682135], [6.387724, 2.046148, 16.816893], [4.487204, 3.932039, 17.353423], [4.408958, 10.084944, 18.48391], [6.386993, 3.06696, 19.305526], [0.478309, 7.88513, 0.084876], [2.47965, 0.850771, 0.938836], [4.416954, 2.700747, 1.813791], [4.416639, 8.84654, 2.84196], [2.433552, 1.802744, 3.410378], [2.449928, 7.881845, 4.624192], [2.448051, 1.578735, 14.393035], [4.366071, 3.328625, 13.663839], [2.448594, 5.11062, 12.689395], [2.448562, 2.498453, 11.835738], [4.419511, 4.255251, 10.935766], [8.361522, 1.62428, 10.099419], [2.447786, 3.401771, 9.192804], [4.420322, 5.189618, 8.334669], [4.422564, 2.611091, 7.454033], [2.447734, 4.344648, 6.458106], [2.45293, 1.684563, 5.873431], [6.387119, 4.199821, 15.323656], [8.708472, 6.533615, 16.796033], [6.387531, 8.331358, 17.624925], [6.387747, 5.6553, 18.327368], [8.380008, 7.42103, 19.322787], [2.471493, 3.456617, 0.038992], [4.417177, 5.250487, 0.865755], [6.38294, 7.084822, 1.79597], [6.384263, 4.438224, 2.785016], [4.419613, 6.172436, 3.382616], [4.416349, 3.480138, 4.638813], [4.435766, 6.031944, 14.316021], [6.388479, 7.779991, 13.619547], [4.394078, 9.466353, 12.74507], [4.399185, 6.899741, 11.785743], [6.388266, 8.67022, 10.95988], [2.447924, 6.031374, 10.056288], [4.419714, 7.818817, 9.186811], [6.388462, 0.781212, 8.347537], [6.387462, 7.023182, 7.430372], [4.419419, 8.751044, 6.451698], [4.414754, 6.093219, 5.850186], [8.330656, 9.004713, 15.681745], [2.447596, 2.237771, 16.816578], [8.287737, 3.932255, 17.353079], [8.366354, 10.084391, 18.483356], [2.448013, 2.977608, 19.381134], [4.417413, 7.895709, 0.074986], [6.355694, 0.850958, 0.936324], [0.478756, 2.684895, 1.801079], [0.479196, 8.837103, 2.815969], [6.401279, 1.801846, 3.404204], [6.387201, 7.881123, 4.619467], [6.388077, 1.587279, 14.326115], [8.40993, 3.32874, 13.663864], [6.387487, 5.078882, 12.661203], [6.388005, 2.486004, 11.82412], [8.356586, 4.254508, 10.937448], [4.415175, 1.62482, 10.09977], [6.389192, 3.401733, 9.192004], [8.356447, 5.187224, 8.335713], [8.354581, 2.608775, 7.448654], [6.389736, 4.348127, 6.450338], [6.384874, 1.684132, 5.863675], [2.44803, 4.531506, 15.47298], [4.066581, 6.53295, 16.795938], [2.448254, 8.470869, 17.511857], [2.447563, 5.464969, 18.539511], [4.395495, 7.421405, 19.322582], [6.36375, 3.456369, 0.039307], [0.478661, 5.247947, 0.898265], [2.452479, 7.084166, 1.798263], [2.451593, 4.439425, 2.78551], [0.475752, 6.180445, 3.387896], [0.481236, 3.503044, 4.631488], [8.340321, 6.031198, 14.316117], [2.448043, 7.749133, 13.76071], [8.381871, 9.466481, 12.744737], [8.376934, 6.899407, 11.785753], [2.448265, 8.66527, 10.970725], [6.388689, 6.040031, 10.064023], [8.35737, 7.818769, 9.185322], [2.448616, 0.782448, 8.358276], [2.450142, 7.025743, 7.435709], [8.357912, 8.754453, 6.450122], [8.362861, 6.100387, 5.854846], [6.387664, 6.656139, 15.837462]]}}, {"cell": "clean Σ9(221) tilt boundary", "k_mesh": [4, 4, 2], "energy_eV": -1203525.8249037806, "stress_GPa": [[3.3946, -0.0, -0.0], [-0.0, 2.3259, 0.1208], [-0.0, 0.1208, -1.2792]], "total_site_moment_bohr_magnetons": 0.0, "start_made_by": "relaxation in the learned potential PET-OMat", "start_angstrom": {"symbols": ["Pt", "Pt", "Pt", "Pt", "Pt", "Pt", "Pt", "Pt", "Pt", "Pt", "Pt", "Pt", "Pt", "Pt", "Pt", "Pt", "Pt", "Pt", "Pt", "Pt", "Pt", "Pt", "Pt", "Pt", "Pt", "Pt", "Pt", "Pt", "Pt", "Pt", "Pt", "Pt", "Pt", "Pt", "Pt", "Pt", "Pt", "Pt", "Pt", "Pt", "Pt", "Pt", "Pt", "Pt", "Pt", "Pt", "Pt", "Pt", "Pt", "Pt", "Pt", "Pt", "Pt", "Pt", "Pt", "Pt", "Pt", "Pt", "Pt", "Pt", "Pt", "Pt", "Pt", "Pt", "Pt", "Pt", "Pt", "Pt", "Pt", "Pt", "Pt", "Pt", "Pt", "Pt", "Pt", "Pt", "Pt", "Pt", "Pt", "Pt", "Pt", "Pt", "Pt", "Pt", "Pt", "Pt", "Pt", "Pt", "Pt", "Pt", "Pt", "Pt", "Pt", "Pt", "Pt", "Pt"], "cell": [[8.357578, -0.0, -0.0], [-0.0, 8.357578, -0.0], [0.0, -0.835758, 21.700238]], "positions": [[0.687233, 4.968288, 16.364785], [2.080163, 0.817056, 17.518938], [0.687233, 3.093377, 18.173391], [2.080163, 5.440417, 18.677649], [0.687233, -0.65236, 19.332204], [2.080163, 1.646918, 20.132494], [0.687233, 4.044079, 20.742742], [2.080163, 6.387118, 21.317211], [0.687233, 1.113119, 0.409642], [2.080163, 3.456158, 0.984111], [0.687233, 5.853319, 1.594359], [2.080163, 8.152597, 2.394649], [0.687233, 2.059821, 3.049204], [2.080163, 4.40686, 3.553462], [0.687233, 6.683182, 4.207915], [2.080163, 2.531949, 5.362068], [2.080163, 7.262632, 15.732146], [0.687233, 1.244306, 15.19602], [2.080163, 3.504013, 14.542173], [0.687233, 5.818249, 13.769785], [2.080163, -0.184557, 13.14174], [0.687233, 2.145994, 12.554243], [2.080163, 4.441418, 11.825982], [0.687233, 6.758152, 11.163267], [2.080163, 0.742085, 10.563586], [0.687233, 3.058819, 9.900871], [2.080163, 5.354244, 9.17261], [0.687233, 7.684794, 8.585113], [2.080163, 1.681988, 7.957068], [0.687233, 3.996224, 7.18468], [2.080163, 6.255931, 6.530833], [0.687233, 0.237605, 5.994707], [3.473093, 4.968288, 16.364785], [4.866022, 0.817056, 17.518938], [3.473093, 3.093377, 18.173391], [4.866022, 5.440417, 18.677649], [3.473093, -0.65236, 19.332204], [4.866022, 1.646918, 20.132494], [3.473093, 4.044079, 20.742742], [4.866022, 6.387118, 21.317211], [3.473093, 1.113119, 0.409642], [4.866022, 3.456158, 0.984111], [3.473093, 5.853319, 1.594359], [4.866022, 8.152597, 2.394649], [3.473093, 2.059821, 3.049204], [4.866022, 4.40686, 3.553462], [3.473093, 6.683182, 4.207915], [4.866022, 2.531949, 5.362068], [4.866022, 7.262632, 15.732146], [3.473093, 1.244306, 15.19602], [4.866022, 3.504013, 14.542173], [3.473093, 5.818249, 13.769785], [4.866022, -0.184557, 13.14174], [3.473093, 2.145994, 12.554243], [4.866022, 4.441418, 11.825982], [3.473093, 6.758152, 11.163267], [4.866022, 0.742085, 10.563586], [3.473093, 3.058819, 9.900871], [4.866022, 5.354244, 9.17261], [3.473093, 7.684794, 8.585113], [4.866022, 1.681988, 7.957068], [3.473093, 3.996224, 7.18468], [4.866022, 6.255931, 6.530833], [3.473093, 0.237605, 5.994707], [6.258952, 4.968288, 16.364785], [7.651882, 0.817056, 17.518938], [6.258952, 3.093377, 18.173391], [7.651882, 5.440417, 18.677649], [6.258952, -0.65236, 19.332204], [7.651882, 1.646918, 20.132494], [6.258952, 4.044079, 20.742742], [7.651882, 6.387118, 21.317211], [6.258952, 1.113119, 0.409642], [7.651882, 3.456158, 0.984111], [6.258952, 5.853319, 1.594359], [7.651882, 8.152597, 2.394649], [6.258952, 2.059821, 3.049204], [7.651882, 4.40686, 3.553462], [6.258952, 6.683182, 4.207915], [7.651882, 2.531949, 5.362068], [7.651882, 7.262632, 15.732146], [6.258952, 1.244306, 15.19602], [7.651882, 3.504013, 14.542173], [6.258952, 5.818249, 13.769785], [7.651882, -0.184557, 13.14174], [6.258952, 2.145994, 12.554243], [7.651882, 4.441418, 11.825982], [6.258952, 6.758152, 11.163267], [7.651882, 0.742085, 10.563586], [6.258952, 3.058819, 9.900871], [7.651882, 5.354244, 9.17261], [6.258952, 7.684794, 8.585113], [7.651882, 1.681988, 7.957068], [6.258952, 3.996224, 7.18468], [7.651882, 6.255931, 6.530833], [6.258952, 0.237605, 5.994707]]}, "relaxed_by_dft_angstrom": {"symbols": ["Pt", "Pt", "Pt", "Pt", "Pt", "Pt", "Pt", "Pt", "Pt", "Pt", "Pt", "Pt", "Pt", "Pt", "Pt", "Pt", "Pt", "Pt", "Pt", "Pt", "Pt", "Pt", "Pt", "Pt", "Pt", "Pt", "Pt", "Pt", "Pt", "Pt", "Pt", "Pt", "Pt", "Pt", "Pt", "Pt", "Pt", "Pt", "Pt", "Pt", "Pt", "Pt", "Pt", "Pt", "Pt", "Pt", "Pt", "Pt", "Pt", "Pt", "Pt", "Pt", "Pt", "Pt", "Pt", "Pt", "Pt", "Pt", "Pt", "Pt", "Pt", "Pt", "Pt", "Pt", "Pt", "Pt", "Pt", "Pt", "Pt", "Pt", "Pt", "Pt", "Pt", "Pt", "Pt", "Pt", "Pt", "Pt", "Pt", "Pt", "Pt", "Pt", "Pt", "Pt", "Pt", "Pt", "Pt", "Pt", "Pt", "Pt", "Pt", "Pt", "Pt", "Pt", "Pt", "Pt"], "cell": [[8.357578, 0.0, 0.0], [0.0, 8.357578, 0.0], [0.0, -0.835758, 21.700238]], "positions": [[0.687233, 4.967512, 16.358728], [2.080163, 0.787674, 17.532526], [0.687233, 3.085748, 18.166855], [2.080163, 5.41784, 18.670108], [0.687233, -0.672473, 19.336219], [2.080163, 1.645806, 20.129926], [0.687233, 4.046754, 20.746951], [2.080163, 6.384783, 21.322869], [0.687233, 1.115454, 0.403984], [2.080163, 3.453483, 0.979902], [0.687233, 5.854431, 1.596927], [2.080163, 8.172711, 2.390634], [0.687233, 2.082397, 3.056745], [2.080163, 4.414489, 3.559998], [0.687233, 6.712563, 4.194327], [2.080163, 2.532725, 5.368125], [2.080163, 7.266, 15.711458], [0.687233, 1.245569, 15.215263], [2.080163, 3.506523, 14.548405], [0.687233, 5.819234, 13.757438], [2.080163, -0.182701, 13.127717], [0.687233, 2.153963, 12.572871], [2.080163, 4.440197, 11.824924], [0.687233, 6.74884, 11.146258], [2.080163, 0.751398, 10.580595], [0.687233, 3.06004, 9.901929], [2.080163, 5.346274, 9.153982], [0.687233, 7.682938, 8.599136], [2.080163, 1.681003, 7.969415], [0.687233, 3.993714, 7.178448], [2.080163, 6.254669, 6.51159], [0.687233, 0.234237, 6.015395], [3.473093, 4.967512, 16.358728], [4.866022, 0.787674, 17.532526], [3.473093, 3.085748, 18.166855], [4.866022, 5.41784, 18.670108], [3.473093, -0.672473, 19.336219], [4.866022, 1.645806, 20.129926], [3.473093, 4.046754, 20.746951], [4.866022, 6.384783, 21.322869], [3.473093, 1.115454, 0.403984], [4.866022, 3.453483, 0.979902], [3.473093, 5.854431, 1.596927], [4.866022, 8.172711, 2.390634], [3.473093, 2.082397, 3.056745], [4.866022, 4.414489, 3.559998], [3.473093, 6.712563, 4.194327], [4.866022, 2.532725, 5.368125], [4.866022, 7.266, 15.711458], [3.473093, 1.245569, 15.215263], [4.866022, 3.506523, 14.548405], [3.473093, 5.819234, 13.757438], [4.866022, -0.182701, 13.127717], [3.473093, 2.153963, 12.572871], [4.866022, 4.440197, 11.824924], [3.473093, 6.74884, 11.146258], [4.866022, 0.751398, 10.580595], [3.473093, 3.06004, 9.901929], [4.866022, 5.346274, 9.153982], [3.473093, 7.682938, 8.599136], [4.866022, 1.681003, 7.969415], [3.473093, 3.993714, 7.178448], [4.866022, 6.254669, 6.51159], [3.473093, 0.234237, 6.015395], [6.258952, 4.967512, 16.358728], [7.651882, 0.787674, 17.532526], [6.258952, 3.085748, 18.166855], [7.651882, 5.41784, 18.670108], [6.258952, -0.672473, 19.336219], [7.651882, 1.645806, 20.129926], [6.258952, 4.046754, 20.746951], [7.651882, 6.384783, 21.322869], [6.258952, 1.115454, 0.403984], [7.651882, 3.453483, 0.979902], [6.258952, 5.854431, 1.596927], [7.651882, 8.172711, 2.390634], [6.258952, 2.082397, 3.056745], [7.651882, 4.414489, 3.559998], [6.258952, 6.712563, 4.194327], [7.651882, 2.532725, 5.368125], [7.651882, 7.266, 15.711458], [6.258952, 1.245569, 15.215263], [7.651882, 3.506523, 14.548405], [6.258952, 5.819234, 13.757438], [7.651882, -0.182701, 13.127717], [6.258952, 2.153963, 12.572871], [7.651882, 4.440197, 11.824924], [6.258952, 6.74884, 11.146258], [7.651882, 0.751398, 10.580595], [6.258952, 3.06004, 9.901929], [7.651882, 5.346274, 9.153982], [6.258952, 7.682938, 8.599136], [7.651882, 1.681003, 7.969415], [6.258952, 3.993714, 7.178448], [7.651882, 6.254669, 6.51159], [6.258952, 0.234237, 6.015395]]}}, {"cell": "Σ9(221) tilt boundary with one Cr", "site": "in place of one Pt, 0.0 Å from site 8, with like sites only 2.78 Å apart, 12 neighbours at 2.67–2.83 Å and the next at 3.89, +3.0 µB", "energy_from_the_grain_eV": -0.089, "dft_version": "0.2.0", "k_mesh": [4, 4, 2], "energy_eV": -1194373.260819016, "stress_GPa": [[3.68, -0.0, -0.0], [-0.0, 2.5041, 0.084], [-0.0, 0.084, -0.9485]], "total_site_moment_bohr_magnetons": 1.9, "start_made_by": "relaxation in the learned potential PET-OMat", "start_angstrom": {"symbols": ["Pt", "Pt", "Pt", "Pt", "Pt", "Pt", "Pt", "Pt", "Pt", "Pt", "Pt", "Pt", "Pt", "Pt", "Pt", "Pt", "Pt", "Pt", "Pt", "Pt", "Pt", "Pt", "Pt", "Pt", "Pt", "Pt", "Pt", "Pt", "Pt", "Pt", "Pt", "Pt", "Pt", "Pt", "Pt", "Pt", "Pt", "Pt", "Pt", "Pt", "Pt", "Pt", "Pt", "Pt", "Pt", "Pt", "Pt", "Pt", "Pt", "Pt", "Pt", "Pt", "Pt", "Pt", "Pt", "Pt", "Pt", "Pt", "Pt", "Pt", "Pt", "Pt", "Pt", "Pt", "Pt", "Pt", "Pt", "Pt", "Pt", "Pt", "Cr", "Pt", "Pt", "Pt", "Pt", "Pt", "Pt", "Pt", "Pt", "Pt", "Pt", "Pt", "Pt", "Pt", "Pt", "Pt", "Pt", "Pt", "Pt", "Pt", "Pt", "Pt", "Pt", "Pt", "Pt", "Pt"], "cell": [[8.357578, 0.0, 0.0], [0.0, 8.357578, 0.0], [0.0, -0.835758, 21.700238]], "positions": [[0.686139, 4.98712, 16.368998], [2.081107, 0.779487, 17.547068], [0.689489, 3.090733, 18.15473], [2.081107, 5.398884, 18.693299], [0.690886, -0.666549, 19.369764], [2.081107, 1.675244, 20.131129], [0.626266, 4.050319, 20.736505], [2.081107, 6.370295, 21.334094], [0.686178, 1.137851, 0.401774], [2.081107, 3.492213, 0.968873], [0.690914, 5.855135, 1.600912], [2.081107, 8.169013, 2.385157], [0.68745, 2.06656, 3.042304], [2.081107, 4.411514, 3.559289], [0.684697, 6.712006, 4.200676], [2.081107, 2.538878, 5.363465], [2.081107, 7.271807, 15.716955], [0.686932, 1.251715, 15.229318], [2.081107, 3.508478, 14.556275], [0.68803, 5.822172, 13.765356], [2.081107, -0.177396, 13.134799], [0.687196, 2.156658, 12.581894], [2.081107, 4.441164, 11.83042], [0.68797, 6.750728, 11.153396], [2.081107, 0.754718, 10.585632], [0.687795, 3.062271, 9.90602], [2.081107, 5.348027, 9.157711], [0.688069, 7.687481, 8.605524], [2.081107, 1.685902, 7.969496], [0.686568, 3.995819, 7.176653], [2.081107, 6.259127, 6.51641], [0.688748, 0.239586, 6.016712], [3.476075, 4.98712, 16.368998], [4.866007, 0.803714, 17.550412], [3.472725, 3.090733, 18.15473], [4.884364, 5.429152, 18.711249], [3.471328, -0.666549, 19.369764], [4.884024, 1.69171, 20.14026], [3.535948, 4.050319, 20.736505], [4.894075, 6.337067, 21.312427], [3.476036, 1.137851, 0.401774], [4.892861, 3.495132, 0.941031], [3.471301, 5.855135, 1.600912], [4.870735, 8.150256, 2.375369], [3.474765, 2.06656, 3.042304], [4.866041, 4.411591, 3.541555], [3.477517, 6.712006, 4.200676], [4.869166, 2.53313, 5.355282], [4.869225, 7.273925, 15.730232], [3.475283, 1.251715, 15.229318], [4.868984, 3.510442, 14.564555], [3.474184, 5.822172, 13.765356], [4.866935, -0.18159, 13.138749], [3.475018, 2.156658, 12.581894], [4.867611, 4.441841, 11.834427], [3.474244, 6.750728, 11.153396], [4.866672, 0.755493, 10.589678], [3.474419, 3.062271, 9.90602], [4.86739, 5.346927, 9.159023], [3.474145, 7.687481, 8.605524], [4.866782, 1.686605, 7.969553], [3.475646, 3.995819, 7.176653], [4.867092, 6.262292, 6.522821], [3.473467, 0.239586, 6.016712], [6.259896, 4.966336, 16.381597], [7.653785, 0.803714, 17.550412], [6.259896, 3.130292, 18.256675], [7.635429, 5.429152, 18.711249], [6.259896, -0.64038, 19.356476], [7.635769, 1.69171, 20.14026], [6.259896, 4.02873, 20.779912], [7.625718, 6.337067, 21.312427], [6.259896, 1.10708, 0.396605], [7.626932, 3.495132, 0.941031], [6.259896, 5.832541, 1.553967], [7.649058, 8.150256, 2.375369], [6.259896, 2.074838, 3.027799], [7.653751, 4.411591, 3.541555], [6.259896, 6.703947, 4.210082], [7.650626, 2.53313, 5.355282], [7.650567, 7.273925, 15.730232], [6.259896, 1.245562, 15.227533], [7.650809, 3.510442, 14.564555], [6.259896, 5.82148, 13.773205], [7.652857, -0.18159, 13.138749], [6.259896, 2.156594, 12.584424], [7.652181, 4.441841, 11.834427], [6.259896, 6.750442, 11.15482], [7.65312, 0.755493, 10.589678], [6.259896, 3.061919, 9.907311], [7.652402, 5.346927, 9.159023], [6.259896, 7.68929, 8.609225], [7.653011, 1.686605, 7.969553], [6.259896, 3.994535, 7.174334], [7.6527, 6.262292, 6.522821], [6.259896, 0.240287, 6.019378]]}, "relaxed_by_dft_angstrom": {"symbols": ["Pt", "Pt", "Pt", "Pt", "Pt", "Pt", "Pt", "Pt", "Pt", "Pt", "Pt", "Pt", "Pt", "Pt", "Pt", "Pt", "Pt", "Pt", "Pt", "Pt", "Pt", "Pt", "Pt", "Pt", "Pt", "Pt", "Pt", "Pt", "Pt", "Pt", "Pt", "Pt", "Pt", "Pt", "Pt", "Pt", "Pt", "Pt", "Pt", "Pt", "Pt", "Pt", "Pt", "Pt", "Pt", "Pt", "Pt", "Pt", "Pt", "Pt", "Pt", "Pt", "Pt", "Pt", "Pt", "Pt", "Pt", "Pt", "Pt", "Pt", "Pt", "Pt", "Pt", "Pt", "Pt", "Pt", "Pt", "Pt", "Pt", "Pt", "Cr", "Pt", "Pt", "Pt", "Pt", "Pt", "Pt", "Pt", "Pt", "Pt", "Pt", "Pt", "Pt", "Pt", "Pt", "Pt", "Pt", "Pt", "Pt", "Pt", "Pt", "Pt", "Pt", "Pt", "Pt", "Pt"], "cell": [[8.357578, 0.0, 0.0], [0.0, 8.357578, 0.0], [0.0, -0.835758, 21.700238]], "positions": [[0.687428, 4.965643, 16.367509], [2.081107, 0.792651, 17.538376], [0.686457, 3.090499, 18.175074], [2.081107, 5.402984, 18.693334], [0.694995, -0.666497, 19.355438], [2.081107, 1.665452, 20.136804], [0.643874, 4.053547, 20.745638], [2.081107, 6.384963, 21.333861], [0.69092, 1.144954, 0.415603], [2.081107, 3.493541, 0.978529], [0.687277, 5.86161, 1.597893], [2.081107, 8.161665, 2.390985], [0.691721, 2.055817, 3.062738], [2.081107, 4.412161, 3.55691], [0.683823, 6.706864, 4.205587], [2.081107, 2.547775, 5.371077], [2.081107, 7.261608, 15.725619], [0.687613, 1.24168, 15.221162], [2.081107, 3.500775, 14.551806], [0.687764, 5.816908, 13.768763], [2.081107, -0.182958, 13.138093], [0.687341, 2.151944, 12.576159], [2.081107, 4.440197, 11.831967], [0.687868, 6.751735, 11.156521], [2.081107, 0.752084, 10.5824], [0.687805, 3.063078, 9.90527], [2.081107, 5.35171, 9.163696], [0.688234, 7.689384, 8.602026], [2.081107, 1.687943, 7.969584], [0.687222, 4.002203, 7.181035], [2.081107, 6.265642, 6.52], [0.687937, 0.245748, 6.011739], [3.474786, 4.965643, 16.367509], [4.863813, 0.807062, 17.542263], [3.475757, 3.090499, 18.175074], [4.873753, 5.442434, 18.695299], [3.467219, -0.666497, 19.355438], [4.878538, 1.671814, 20.142708], [3.518341, 4.053547, 20.745638], [4.885265, 6.36261, 21.311687], [3.471294, 1.144954, 0.415603], [4.884063, 3.485934, 0.957528], [3.474938, 5.86161, 1.597893], [4.871926, 8.149295, 2.377765], [3.470493, 2.055817, 3.062738], [4.863025, 4.41246, 3.538224], [3.478391, 6.706864, 4.205587], [4.871551, 2.543538, 5.360959], [4.866211, 7.266568, 15.730712], [3.474601, 1.24168, 15.221162], [4.869745, 3.503293, 14.560377], [3.474451, 5.816908, 13.768763], [4.866669, -0.184777, 13.138925], [3.474873, 2.151944, 12.576159], [4.867074, 4.440259, 11.833669], [3.474347, 6.751735, 11.156521], [4.866967, 0.753839, 10.584339], [3.474409, 3.063078, 9.90527], [4.867089, 5.351321, 9.163026], [3.47398, 7.689384, 8.602026], [4.867129, 1.689305, 7.967533], [3.474993, 4.002203, 7.181035], [4.865858, 6.267311, 6.526441], [3.474277, 0.245748, 6.011739], [6.259896, 4.972491, 16.377623], [7.655979, 0.807062, 17.542263], [6.259896, 3.118215, 18.223506], [7.646039, 5.442434, 18.695299], [6.259896, -0.644419, 19.348056], [7.641254, 1.671814, 20.142708], [6.259896, 4.043599, 20.72513], [7.634528, 6.36261, 21.311687], [6.259896, 1.112613, 0.402323], [7.635729, 3.485934, 0.957528], [6.259896, 5.834831, 1.553688], [7.647866, 8.149295, 2.377765], [6.259896, 2.072515, 3.034735], [7.656767, 4.41246, 3.538224], [6.259896, 6.700072, 4.215791], [7.648241, 2.543538, 5.360959], [7.653581, 7.266568, 15.730712], [6.259896, 1.23863, 15.221668], [7.650047, 3.503293, 14.560377], [6.259896, 5.817143, 13.771203], [7.653124, -0.184777, 13.138925], [6.259896, 2.15261, 12.579275], [7.652718, 4.440259, 11.833669], [6.259896, 6.751773, 11.15721], [7.652825, 0.753839, 10.584339], [6.259896, 3.063462, 9.90583], [7.652703, 5.351321, 9.163026], [6.259896, 7.691098, 8.605496], [7.652663, 1.689305, 7.967533], [6.259896, 4.002825, 7.179059], [7.653934, 6.267311, 6.526441], [6.259896, 0.245012, 6.014882]]}}, {"cell": "Σ9(221) tilt boundary with one Cr", "site": "in place of one Pt, 0.0 Å from site 5, with like sites only 2.76 Å apart, 12 neighbours at 2.72–2.87 Å and the next at 3.82, +3.0 µB", "energy_from_the_grain_eV": -0.007, "dft_version": "0.2.0", "k_mesh": [4, 4, 2], "energy_eV": -1194373.177713853, "stress_GPa": [[3.6853, -0.0, -0.0], [-0.0, 2.4611, 0.142], [-0.0, 0.142, -0.8767]], "total_site_moment_bohr_magnetons": 1.41, "start_made_by": "relaxation in the learned potential PET-OMat", "start_angstrom": {"symbols": ["Pt", "Pt", "Pt", "Pt", "Pt", "Pt", "Pt", "Pt", "Pt", "Pt", "Pt", "Pt", "Pt", "Pt", "Pt", "Pt", "Pt", "Pt", "Pt", "Pt", "Pt", "Pt", "Pt", "Pt", "Pt", "Pt", "Pt", "Pt", "Pt", "Pt", "Pt", "Pt", "Pt", "Pt", "Pt", "Pt", "Pt", "Pt", "Pt", "Pt", "Cr", "Pt", "Pt", "Pt", "Pt", "Pt", "Pt", "Pt", "Pt", "Pt", "Pt", "Pt", "Pt", "Pt", "Pt", "Pt", "Pt", "Pt", "Pt", "Pt", "Pt", "Pt", "Pt", "Pt", "Pt", "Pt", "Pt", "Pt", "Pt", "Pt", "Pt", "Pt", "Pt", "Pt", "Pt", "Pt", "Pt", "Pt", "Pt", "Pt", "Pt", "Pt", "Pt", "Pt", "Pt", "Pt", "Pt", "Pt", "Pt", "Pt", "Pt", "Pt", "Pt", "Pt", "Pt", "Pt"], "cell": [[8.357578, 0.0, 0.0], [0.0, 8.357578, 0.0], [0.0, -0.835758, 21.700238]], "positions": [[0.692315, 4.97815, 16.37495], [2.084631, 0.797888, 17.552067], [0.678997, 3.082615, 18.178113], [2.078342, 5.417015, 18.700705], [0.685431, -0.680736, 19.342443], [2.109353, 1.626013, 20.161533], [0.692967, 4.02678, 20.768495], [2.104934, 6.43255, 21.358457], [0.742233, 1.12015, 0.40052], [2.107749, 3.406708, 0.97079], [0.691143, 5.865931, 1.595141], [2.108469, 8.203316, 2.339638], [0.685287, 2.081405, 3.06342], [2.078776, 4.413851, 3.552191], [0.685741, 6.697097, 4.191487], [2.08593, 2.526385, 5.360895], [2.081779, 7.274327, 15.727204], [0.688331, 1.250692, 15.2249], [2.082341, 3.511098, 14.560351], [0.689309, 5.822801, 13.766457], [2.08094, -0.178894, 13.135752], [0.688709, 2.159209, 12.580333], [2.081608, 4.444588, 11.830947], [0.688923, 6.754067, 11.152363], [2.081141, 0.757558, 10.583588], [0.688834, 3.066417, 9.905162], [2.081971, 5.35279, 9.154584], [0.690487, 7.693679, 8.601059], [2.081176, 1.688923, 7.967038], [0.68929, 4.006389, 7.17973], [2.082978, 6.26364, 6.505594], [0.688301, 0.239985, 6.00331], [3.474037, 4.978333, 16.376465], [4.863443, 0.797888, 17.552067], [3.474037, 3.092651, 18.191424], [4.869732, 5.417015, 18.700705], [3.474037, -0.656123, 19.391481], [4.83872, 1.626013, 20.161533], [3.474037, 4.07192, 20.760061], [4.84314, 6.43255, 21.358457], [3.474037, 1.131205, 0.398618], [4.840324, 3.406708, 0.97079], [3.474037, 5.834389, 1.601267], [4.839605, 8.203316, 2.339638], [3.474037, 2.10554, 2.99447], [4.869297, 4.413851, 3.552191], [3.474037, 6.735127, 4.172069], [4.862144, 2.526385, 5.360895], [4.866295, 7.274327, 15.727204], [3.474037, 1.24821, 15.226196], [4.865732, 3.511098, 14.560351], [3.474037, 5.82339, 13.767725], [4.867134, -0.178894, 13.135752], [3.474037, 2.158202, 12.579265], [4.866466, 4.444588, 11.830947], [3.474037, 6.754072, 11.151298], [4.866933, 0.757558, 10.583588], [3.474037, 3.066736, 9.90309], [4.866102, 5.35279, 9.154584], [3.474037, 7.688681, 8.599816], [4.866898, 1.688923, 7.967038], [3.474037, 3.99973, 7.171099], [4.865096, 6.26364, 6.505594], [3.474037, 0.238082, 6.011551], [6.255758, 4.97815, 16.37495], [7.652826, 0.787589, 17.537268], [6.269077, 3.082615, 18.178113], [7.652826, 5.402299, 18.696146], [6.262643, -0.680736, 19.342443], [7.652826, 1.617245, 20.138486], [6.255107, 4.02678, 20.768495], [7.652826, 6.391936, 21.336813], [6.20584, 1.12015, 0.40052], [7.652826, 3.432076, 0.98057], [6.256931, 5.865931, 1.595141], [7.652826, 8.191952, 2.38282], [6.262787, 2.081405, 3.06342], [7.652826, 4.415579, 3.549251], [6.262332, 6.697097, 4.191487], [7.652826, 2.545718, 5.375334], [7.652826, 7.268215, 15.716026], [6.259743, 1.250692, 15.2249], [7.652826, 3.513367, 14.561208], [6.258765, 5.822801, 13.766457], [7.652826, -0.177756, 13.1329], [6.259364, 2.159209, 12.580333], [7.652826, 4.44462, 11.831567], [6.259151, 6.754067, 11.152363], [7.652826, 0.758513, 10.58512], [6.259239, 3.066417, 9.905162], [7.652826, 5.354652, 9.162242], [6.257587, 7.693679, 8.601059], [7.652826, 1.689216, 7.969432], [6.258784, 4.006389, 7.17973], [7.652826, 6.275299, 6.528217], [6.259773, 0.239985, 6.00331]]}, "relaxed_by_dft_angstrom": {"symbols": ["Pt", "Pt", "Pt", "Pt", "Pt", "Pt", "Pt", "Pt", "Pt", "Pt", "Pt", "Pt", "Pt", "Pt", "Pt", "Pt", "Pt", "Pt", "Pt", "Pt", "Pt", "Pt", "Pt", "Pt", "Pt", "Pt", "Pt", "Pt", "Pt", "Pt", "Pt", "Pt", "Pt", "Pt", "Pt", "Pt", "Pt", "Pt", "Pt", "Pt", "Cr", "Pt", "Pt", "Pt", "Pt", "Pt", "Pt", "Pt", "Pt", "Pt", "Pt", "Pt", "Pt", "Pt", "Pt", "Pt", "Pt", "Pt", "Pt", "Pt", "Pt", "Pt", "Pt", "Pt", "Pt", "Pt", "Pt", "Pt", "Pt", "Pt", "Pt", "Pt", "Pt", "Pt", "Pt", "Pt", "Pt", "Pt", "Pt", "Pt", "Pt", "Pt", "Pt", "Pt", "Pt", "Pt", "Pt", "Pt", "Pt", "Pt", "Pt", "Pt", "Pt", "Pt", "Pt", "Pt"], "cell": [[8.357578, 0.0, 0.0], [0.0, 8.357578, 0.0], [0.0, -0.835758, 21.700238]], "positions": [[0.69263, 4.982339, 16.373162], [2.08205, 0.799664, 17.544602], [0.678051, 3.087461, 18.167323], [2.078262, 5.417433, 18.701654], [0.687083, -0.678063, 19.343021], [2.10111, 1.628761, 20.150193], [0.686356, 4.010579, 20.764101], [2.091312, 6.402848, 21.344576], [0.726502, 1.109357, 0.4025], [2.098832, 3.418372, 0.977235], [0.688087, 5.866515, 1.59604], [2.100502, 8.195239, 2.363944], [0.68792, 2.079676, 3.056335], [2.076167, 4.415588, 3.553604], [0.68291, 6.691637, 4.202179], [2.081594, 2.531931, 5.366572], [2.082713, 7.274313, 15.724135], [0.688267, 1.252552, 15.221613], [2.082079, 3.512939, 14.559245], [0.689437, 5.824898, 13.766752], [2.081375, -0.175679, 13.136102], [0.688786, 2.161066, 12.577309], [2.08122, 4.446587, 11.831923], [0.688479, 6.75827, 11.155565], [2.081527, 0.759806, 10.581043], [0.688575, 3.069946, 9.904546], [2.081297, 5.357671, 9.159241], [0.690029, 7.696218, 8.601225], [2.081871, 1.69195, 7.968561], [0.68816, 4.006827, 7.18122], [2.082689, 6.265478, 6.512232], [0.688696, 0.241027, 6.00443], [3.474037, 4.978564, 16.3778], [4.866024, 0.799664, 17.544602], [3.474037, 3.091675, 18.189286], [4.869812, 5.417433, 18.701654], [3.474037, -0.659099, 19.374233], [4.846963, 1.628761, 20.150193], [3.474037, 4.054232, 20.764392], [4.856762, 6.402848, 21.344576], [3.474037, 1.117883, 0.390485], [4.849241, 3.418372, 0.977235], [3.474037, 5.848749, 1.601035], [4.847572, 8.195239, 2.363944], [3.474037, 2.115267, 3.019125], [4.871906, 4.415588, 3.553604], [3.474037, 6.722025, 4.184376], [4.86648, 2.531931, 5.366572], [4.865361, 7.274313, 15.724135], [3.474037, 1.250947, 15.223984], [4.865994, 3.512939, 14.559245], [3.474037, 5.824155, 13.768277], [4.866699, -0.175679, 13.136102], [3.474037, 2.159744, 12.577743], [4.866854, 4.446587, 11.831923], [3.474037, 6.757577, 11.154249], [4.866546, 0.759806, 10.581043], [3.474037, 3.071085, 9.904069], [4.866777, 5.357671, 9.159241], [3.474037, 7.692367, 8.598177], [4.866203, 1.69195, 7.968561], [3.474037, 4.005153, 7.176414], [4.865384, 6.265478, 6.512232], [3.474037, 0.242225, 6.009281], [6.255444, 4.982339, 16.373162], [7.652826, 0.788162, 17.53296], [6.270023, 3.087461, 18.167323], [7.652826, 5.410244, 18.691447], [6.260991, -0.678063, 19.343021], [7.652826, 1.612698, 20.131966], [6.261718, 4.010579, 20.764101], [7.652826, 6.381796, 21.329632], [6.221572, 1.109357, 0.4025], [7.652826, 3.428659, 0.980017], [6.259987, 5.866515, 1.59604], [7.652826, 8.183655, 2.390424], [6.260153, 2.079676, 3.056335], [7.652826, 4.413465, 3.546056], [6.265163, 6.691637, 4.202179], [7.652826, 2.544428, 5.368506], [7.652826, 7.269291, 15.715478], [6.259807, 1.252552, 15.221613], [7.652826, 3.51445, 14.559349], [6.258637, 5.824898, 13.766752], [7.652826, -0.174195, 13.133838], [6.259288, 2.161066, 12.577309], [7.652826, 4.446915, 11.831859], [6.259595, 6.75827, 11.155565], [7.652826, 0.76139, 10.582361], [6.259499, 3.069946, 9.904546], [7.652826, 5.358545, 9.164438], [6.258044, 7.696218, 8.601225], [7.652826, 1.69114, 7.967929], [6.259914, 4.006827, 7.18122], [7.652826, 6.27583, 6.53418], [6.259377, 0.241027, 6.00443]]}}, {"cell": "Σ9(221) tilt boundary with one Cr", "site": "in place of one Pt, 0.0 Å from site 1, with like sites only 2.79 Å apart, 10 neighbours at 2.52–2.75 Å and the next at 3.79, +2.8 µB", "energy_from_the_grain_eV": 0.207, "dft_version": "0.2.0", "k_mesh": [4, 4, 2], "energy_eV": -1194372.9602817018, "stress_GPa": [[3.7686, -0.0, -0.0], [-0.0, 2.7743, 0.0886], [-0.0, 0.0886, -0.6672]], "total_site_moment_bohr_magnetons": 0.25, "start_made_by": "relaxation in the learned potential PET-OMat", "start_angstrom": {"symbols": ["Pt", "Pt", "Pt", "Pt", "Pt", "Pt", "Pt", "Pt", "Pt", "Pt", "Pt", "Pt", "Pt", "Pt", "Pt", "Pt", "Pt", "Pt", "Pt", "Pt", "Pt", "Pt", "Pt", "Pt", "Pt", "Pt", "Pt", "Pt", "Pt", "Pt", "Pt", "Pt", "Pt", "Pt", "Pt", "Pt", "Pt", "Pt", "Pt", "Pt", "Pt", "Pt", "Pt", "Pt", "Pt", "Pt", "Pt", "Cr", "Pt", "Pt", "Pt", "Pt", "Pt", "Pt", "Pt", "Pt", "Pt", "Pt", "Pt", "Pt", "Pt", "Pt", "Pt", "Pt", "Pt", "Pt", "Pt", "Pt", "Pt", "Pt", "Pt", "Pt", "Pt", "Pt", "Pt", "Pt", "Pt", "Pt", "Pt", "Pt", "Pt", "Pt", "Pt", "Pt", "Pt", "Pt", "Pt", "Pt", "Pt", "Pt", "Pt", "Pt", "Pt", "Pt", "Pt", "Pt"], "cell": [[8.357578, 0.0, 0.0], [0.0, 8.357578, 0.0], [0.0, -0.835758, 21.700238]], "positions": [[0.688177, 4.959273, 16.363408], [2.082877, 0.79117, 17.540348], [0.688177, 3.086123, 18.184187], [2.082356, 5.42232, 18.676366], [0.688177, -0.666723, 19.346904], [2.082396, 1.644556, 20.151901], [0.688177, 4.04657, 20.757593], [2.083305, 6.387711, 21.330384], [0.688177, 1.115166, 0.426516], [2.084929, 3.43742, 1.013634], [0.688177, 5.841406, 1.600581], [2.082262, 8.163023, 2.399146], [0.688177, 2.070249, 3.101274], [2.085385, 4.408947, 3.569731], [0.688177, 6.705079, 4.203403], [2.113718, 2.570428, 5.394982], [2.081155, 7.2647, 15.719884], [0.688177, 1.246652, 15.221275], [2.083242, 3.506419, 14.54381], [0.688177, 5.820783, 13.76438], [2.084493, -0.174351, 13.132774], [0.688177, 2.159931, 12.570048], [2.083444, 4.451226, 11.814761], [0.688177, 6.769555, 11.165333], [2.085601, 0.759963, 10.574095], [0.688177, 3.06678, 9.903242], [2.081684, 5.363314, 9.154545], [0.688177, 7.690176, 8.598069], [2.080677, 1.685475, 7.963342], [0.688177, 3.983722, 7.194332], [2.079951, 6.269067, 6.522581], [0.688177, 0.254357, 6.00161], [3.476366, 4.960815, 16.361374], [4.866966, 0.795504, 17.540233], [3.474102, 3.090216, 18.189322], [4.866966, 5.420233, 18.684559], [3.47701, -0.665677, 19.348663], [4.866966, 1.647653, 20.16277], [3.476194, 4.037619, 20.774934], [4.866966, 6.385682, 21.339199], [3.477034, 1.123582, 0.441376], [4.866966, 3.446075, 1.058656], [3.48192, 5.827726, 1.614329], [4.866966, 8.141766, 2.393227], [3.498177, 2.034923, 3.17036], [4.866966, 4.340239, 3.719836], [3.467576, 6.691209, 4.197876], [4.866966, 2.497064, 5.398951], [4.866966, 7.26723, 15.716934], [3.473761, 1.244247, 15.213908], [4.866966, 3.506557, 14.53872], [3.475194, 5.821591, 13.753172], [4.866966, -0.178148, 13.12747], [3.477926, 2.16216, 12.554768], [4.866966, 4.452457, 11.798729], [3.477372, 6.767078, 11.133429], [4.866966, 0.766379, 10.548724], [3.479253, 3.073335, 9.865871], [4.866966, 5.37182, 9.123635], [3.476073, 7.719105, 8.558032], [4.866966, 1.729004, 7.871542], [3.511267, 4.009904, 7.113759], [4.866966, 6.314135, 6.498625], [3.510355, 0.31712, 5.92342], [6.257567, 4.960815, 16.361374], [7.651056, 0.79117, 17.540348], [6.259831, 3.090216, 18.189322], [7.651577, 5.42232, 18.676366], [6.256923, -0.665677, 19.348663], [7.651537, 1.644556, 20.151901], [6.257739, 4.037619, 20.774934], [7.650628, 6.387711, 21.330384], [6.256899, 1.123582, 0.441376], [7.649004, 3.43742, 1.013634], [6.252013, 5.827726, 1.614329], [7.651671, 8.163023, 2.399146], [6.235756, 2.034923, 3.17036], [7.648548, 4.408947, 3.569731], [6.266357, 6.691209, 4.197876], [7.620215, 2.570428, 5.394982], [7.652778, 7.2647, 15.719884], [6.260172, 1.244247, 15.213908], [7.650691, 3.506419, 14.54381], [6.258739, 5.821591, 13.753172], [7.64944, -0.174351, 13.132774], [6.256007, 2.16216, 12.554768], [7.650489, 4.451226, 11.814761], [6.256561, 6.767078, 11.133429], [7.648332, 0.759963, 10.574095], [6.25468, 3.073335, 9.865871], [7.652249, 5.363314, 9.154545], [6.25786, 7.719105, 8.558032], [7.653256, 1.685475, 7.963342], [6.222666, 4.009904, 7.113759], [7.653982, 6.269067, 6.522581], [6.223578, 0.31712, 5.92342]]}, "relaxed_by_dft_angstrom": {"symbols": ["Pt", "Pt", "Pt", "Pt", "Pt", "Pt", "Pt", "Pt", "Pt", "Pt", "Pt", "Pt", "Pt", "Pt", "Pt", "Pt", "Pt", "Pt", "Pt", "Pt", "Pt", "Pt", "Pt", "Pt", "Pt", "Pt", "Pt", "Pt", "Pt", "Pt", "Pt", "Pt", "Pt", "Pt", "Pt", "Pt", "Pt", "Pt", "Pt", "Pt", "Pt", "Pt", "Pt", "Pt", "Pt", "Pt", "Pt", "Cr", "Pt", "Pt", "Pt", "Pt", "Pt", "Pt", "Pt", "Pt", "Pt", "Pt", "Pt", "Pt", "Pt", "Pt", "Pt", "Pt", "Pt", "Pt", "Pt", "Pt", "Pt", "Pt", "Pt", "Pt", "Pt", "Pt", "Pt", "Pt", "Pt", "Pt", "Pt", "Pt", "Pt", "Pt", "Pt", "Pt", "Pt", "Pt", "Pt", "Pt", "Pt", "Pt", "Pt", "Pt", "Pt", "Pt", "Pt", "Pt"], "cell": [[8.357578, 0.0, 0.0], [0.0, 8.357578, 0.0], [0.0, -0.835758, 21.700238]], "positions": [[0.688177, 4.968153, 16.364789], [2.082768, 0.800984, 17.537528], [0.688177, 3.092562, 18.179789], [2.082254, 5.428647, 18.675664], [0.688177, -0.660523, 19.340767], [2.081517, 1.649803, 20.145537], [0.688177, 4.051038, 20.751534], [2.078984, 6.392268, 21.32573], [0.688177, 1.118497, 0.421313], [2.083118, 3.448536, 1.001755], [0.688177, 5.841706, 1.602767], [2.080985, 8.160828, 2.397864], [0.688177, 2.067983, 3.087719], [2.091689, 4.401621, 3.570714], [0.688177, 6.69137, 4.204729], [2.114323, 2.537722, 5.386274], [2.079456, 7.270049, 15.724074], [0.688177, 1.254523, 15.2214], [2.082582, 3.513581, 14.545332], [0.688177, 5.827125, 13.766472], [2.082693, -0.169362, 13.139768], [0.688177, 2.16376, 12.57139], [2.081925, 4.453394, 11.819578], [0.688177, 6.775906, 11.1703], [2.084467, 0.760179, 10.577712], [0.688177, 3.064035, 9.903926], [2.076295, 5.362837, 9.165696], [0.688177, 7.686188, 8.599385], [2.08193, 1.678928, 7.9643], [0.688177, 3.969557, 7.19062], [2.076813, 6.233722, 6.523547], [0.688177, 0.232492, 6.008372], [3.475489, 4.969172, 16.362959], [4.866966, 0.80229, 17.536542], [3.474446, 3.094466, 18.183375], [4.866966, 5.427688, 18.680145], [3.475547, -0.662401, 19.342637], [4.866966, 1.649807, 20.151444], [3.475038, 4.046049, 20.762849], [4.866966, 6.390779, 21.332657], [3.476192, 1.120761, 0.425895], [4.866966, 3.448517, 1.026357], [3.476184, 5.846192, 1.602297], [4.866966, 8.158887, 2.403451], [3.482873, 2.049466, 3.125088], [4.866966, 4.377213, 3.63122], [3.468821, 6.693186, 4.203215], [4.866966, 2.557662, 5.368503], [4.866966, 7.27197, 15.717476], [3.473304, 1.249935, 15.214527], [4.866966, 3.511669, 14.542765], [3.47488, 5.826236, 13.757977], [4.866966, -0.175034, 13.133302], [3.475779, 2.164259, 12.562634], [4.866966, 4.452569, 11.809477], [3.475815, 6.765765, 11.143648], [4.866966, 0.760771, 10.57082], [3.477381, 3.069981, 9.880087], [4.866966, 5.361024, 9.135841], [3.476682, 7.704691, 8.576043], [4.866966, 1.709457, 7.905617], [3.501582, 3.990229, 7.142169], [4.866966, 6.282846, 6.508468], [3.494607, 0.27475, 5.972707], [6.258444, 4.969172, 16.362959], [7.651165, 0.800984, 17.537528], [6.259487, 3.094466, 18.183375], [7.651679, 5.428647, 18.675664], [6.258386, -0.662401, 19.342637], [7.652416, 1.649803, 20.145537], [6.258895, 4.046049, 20.762849], [7.654949, 6.392268, 21.32573], [6.257741, 1.120761, 0.425895], [7.650815, 3.448536, 1.001755], [6.257748, 5.846192, 1.602297], [7.652948, 8.160828, 2.397864], [6.25106, 2.049466, 3.125088], [7.642244, 4.401621, 3.570714], [6.265112, 6.693186, 4.203215], [7.619609, 2.537722, 5.386274], [7.654477, 7.270049, 15.724074], [6.260629, 1.249935, 15.214527], [7.651351, 3.513581, 14.545332], [6.259052, 5.826236, 13.757977], [7.651239, -0.169362, 13.139768], [6.258154, 2.164259, 12.562634], [7.652008, 4.453394, 11.819578], [6.258117, 6.765765, 11.143648], [7.649466, 0.760179, 10.577712], [6.256552, 3.069981, 9.880087], [7.657638, 5.362837, 9.165696], [6.257251, 7.704691, 8.576043], [7.652003, 1.678928, 7.9643], [6.23235, 3.990229, 7.142169], [7.65712, 6.233722, 6.523547], [6.239325, 0.27475, 5.972707]]}}, {"cell": "clean Σ5(100) twist boundary", "k_mesh": [4, 4, 2], "energy_eV": -1253672.4821451278, "stress_GPa": [[2.4129, -0.0, 0.0], [-0.0, 2.4129, -0.0], [0.0, -0.0, -0.9947]], "total_site_moment_bohr_magnetons": 0.0, "start_made_by": "relaxation in the learned potential PET-OMat", "start_angstrom": {"symbols": ["Pt", "Pt", "Pt", "Pt", "Pt", "Pt", "Pt", "Pt", "Pt", "Pt", "Pt", "Pt", "Pt", "Pt", "Pt", "Pt", "Pt", "Pt", "Pt", "Pt", "Pt", "Pt", "Pt", "Pt", "Pt", "Pt", "Pt", "Pt", "Pt", "Pt", "Pt", "Pt", "Pt", "Pt", "Pt", "Pt", "Pt", "Pt", "Pt", "Pt", "Pt", "Pt", "Pt", "Pt", "Pt", "Pt", "Pt", "Pt", "Pt", "Pt", "Pt", "Pt", "Pt", "Pt", "Pt", "Pt", "Pt", "Pt", "Pt", "Pt", "Pt", "Pt", "Pt", "Pt", "Pt", "Pt", "Pt", "Pt", "Pt", "Pt", "Pt", "Pt", "Pt", "Pt", "Pt", "Pt", "Pt", "Pt", "Pt", "Pt", "Pt", "Pt", "Pt", "Pt", "Pt", "Pt", "Pt", "Pt", "Pt", "Pt", "Pt", "Pt", "Pt", "Pt", "Pt", "Pt", "Pt", "Pt", "Pt", "Pt"], "cell": [[8.357578, -2.785859, 0.0], [2.785859, 8.357578, 0.0], [0.0, 0.0, 20.254744]], "positions": [[8.416863, 2.806473, 16.38125], [2.733292, 2.79215, 16.38125], [2.79638, 5.529245, 16.38125], [5.575078, 2.799312, 16.063227], [8.353775, 0.069378, 16.38125], [9.761777, 4.234107, 18.28281], [4.224013, 4.184331, 18.28281], [6.926142, 1.414292, 18.28281], [1.388378, 1.364517, 18.28281], [1.396289, 4.192241, 18.35527], [8.360937, -2.772407, 0.010568], [8.36079, -0.001973, 0.010568], [8.345511, 2.799459, 0.010568], [2.804644, 2.799164, 0.010568], [2.789365, 5.600597, 0.010568], [1.388378, 1.364517, 1.993071], [9.753866, 1.406382, 1.92061], [9.761777, 4.234107, 1.993071], [4.224013, 4.184331, 1.993071], [6.926142, 1.414292, 1.993071], [2.733292, 2.79215, 3.894631], [2.79638, 5.529245, 3.894631], [8.360937, -2.772407, 4.212654], [8.353775, 0.069378, 3.894631], [8.416863, 2.806473, 3.894631], [3.107089, 6.461373, 14.022003], [8.043066, -0.862749, 14.022003], [7.484735, 3.117183, 14.022003], [9.753866, 1.406382, 14.340026], [3.66542, 2.481441, 14.022003], [7.842003, 1.109005, 12.120443], [1.693665, 2.280378, 12.120443], [9.45649, 3.318245, 12.120443], [3.308152, 4.489618, 12.120443], [8.360937, -2.772407, 12.047982], [9.753866, 1.406382, 10.13794], [3.612547, 2.529863, 10.13794], [3.058666, 6.4085, 10.13794], [8.091489, -0.809877, 10.13794], [7.537608, 3.06876, 10.13794], [3.308152, 4.489618, 8.155438], [5.575078, 2.799312, 8.227898], [7.842003, 1.109005, 8.155438], [1.693665, 2.280378, 8.155438], [9.45649, 3.318245, 8.155438], [8.043066, -0.862749, 6.253878], [7.484735, 3.117183, 6.253878], [9.753866, 1.406382, 5.935855], [3.66542, 2.481441, 6.253878], [3.107089, 6.461373, 6.253878], [2.845144, 0.020614, 16.38125], [8.305011, 5.578009, 16.38125], [5.582239, -0.042474, 16.38125], [8.360937, -2.772407, 16.063227], [5.567916, 5.641097, 16.38125], [4.190058, 1.448247, 18.28281], [7.009873, -1.387388, 18.28281], [4.140283, 6.986011, 18.28281], [6.960097, 4.150376, 18.28281], [4.182148, -1.379477, 18.35527], [5.575078, 2.799312, 0.010568], [5.57493, 5.569745, 0.010568], [2.773793, 0.0136, 0.010568], [8.376362, 5.585024, 0.010568], [5.575225, 0.028878, 0.010568], [6.960097, 4.150376, 1.993071], [4.182148, -1.379477, 1.92061], [4.190058, 1.448247, 1.993071], [7.009873, -1.387388, 1.993071], [4.140283, 6.986011, 1.993071], [8.305011, 5.578009, 3.894631], [5.582239, -0.042474, 3.894631], [5.575078, 2.799312, 4.212654], [5.567916, 5.641097, 3.894631], [2.845144, 0.020614, 3.894631], [5.892948, 0.889654, 14.022003], [5.257207, 4.708969, 14.022003], [1.913017, 0.331323, 14.022003], [4.182148, -1.379477, 14.340026], [9.237138, 5.2673, 14.022003], [5.056144, 6.680724, 12.120443], [7.265384, 5.066238, 12.120443], [3.884771, 0.532386, 12.120443], [6.094011, -1.0821, 12.120443], [5.575078, 2.799312, 12.047982], [4.182148, -1.379477, 10.13794], [9.184266, 5.315723, 10.13794], [5.844526, 0.836781, 10.13794], [5.305629, 4.761842, 10.13794], [1.965889, 0.282901, 10.13794], [6.094011, -1.0821, 8.155438], [8.360937, -2.772407, 8.227898], [5.056144, 6.680724, 8.155438], [7.265384, 5.066238, 8.155438], [3.884771, 0.532386, 8.155438], [5.257207, 4.708969, 6.253878], [1.913017, 0.331323, 6.253878], [4.182148, -1.379477, 5.935855], [9.237138, 5.2673, 6.253878], [5.892948, 0.889654, 6.253878]]}, "relaxed_by_dft_angstrom": {"symbols": ["Pt", "Pt", "Pt", "Pt", "Pt", "Pt", "Pt", "Pt", "Pt", "Pt", "Pt", "Pt", "Pt", "Pt", "Pt", "Pt", "Pt", "Pt", "Pt", "Pt", "Pt", "Pt", "Pt", "Pt", "Pt", "Pt", "Pt", "Pt", "Pt", "Pt", "Pt", "Pt", "Pt", "Pt", "Pt", "Pt", "Pt", "Pt", "Pt", "Pt", "Pt", "Pt", "Pt", "Pt", "Pt", "Pt", "Pt", "Pt", "Pt", "Pt", "Pt", "Pt", "Pt", "Pt", "Pt", "Pt", "Pt", "Pt", "Pt", "Pt", "Pt", "Pt", "Pt", "Pt", "Pt", "Pt", "Pt", "Pt", "Pt", "Pt", "Pt", "Pt", "Pt", "Pt", "Pt", "Pt", "Pt", "Pt", "Pt", "Pt", "Pt", "Pt", "Pt", "Pt", "Pt", "Pt", "Pt", "Pt", "Pt", "Pt", "Pt", "Pt", "Pt", "Pt", "Pt", "Pt", "Pt", "Pt", "Pt", "Pt"], "cell": [[8.357578, -2.785859, 0.0], [2.785859, 8.357578, 0.0], [0.0, 0.0, 20.254744]], "positions": [[8.420555, 2.809846, 16.383291], [2.7296, 2.788777, 16.383291], [2.799753, 5.525553, 16.383291], [5.575078, 2.799312, 16.02925], [8.350402, 0.07307, 16.383291], [9.752574, 4.247241, 18.284519], [4.237148, 4.193533, 18.284519], [6.913007, 1.40509, 18.284519], [1.397581, 1.351382, 18.284519], [1.396289, 4.192241, 18.360767], [8.360937, -2.772407, 0.010568], [8.372102, -0.00792, 0.010568], [8.339564, 2.788147, 0.010568], [2.810591, 2.810477, 0.010568], [2.778053, 5.606543, 0.010568], [1.397581, 1.351382, 1.991362], [9.753867, 1.406382, 1.915114], [9.752574, 4.247241, 1.991362], [4.237148, 4.193533, 1.991362], [6.913007, 1.40509, 1.991362], [2.7296, 2.788777, 3.892589], [2.799753, 5.525553, 3.892589], [8.360937, -2.772407, 4.246631], [8.350402, 0.07307, 3.892589], [8.420555, 2.809846, 3.892589], [3.112002, 6.462302, 14.019961], [8.038153, -0.863679, 14.019961], [7.483805, 3.122096, 14.019961], [9.753867, 1.406382, 14.374003], [3.66635, 2.476527, 14.019961], [7.84699, 1.093762, 12.118734], [1.708908, 2.285364, 12.118734], [9.441247, 3.313259, 12.118734], [3.303165, 4.504861, 12.118734], [8.360937, -2.772407, 12.042486], [9.753867, 1.406382, 10.13794], [3.614577, 2.542481, 10.13794], [3.046048, 6.41053, 10.13794], [8.104107, -0.811906, 10.13794], [7.535578, 3.056142, 10.13794], [3.303165, 4.504861, 8.157147], [5.575078, 2.799312, 8.233395], [7.84699, 1.093762, 8.157147], [1.708908, 2.285364, 8.157147], [9.441247, 3.313259, 8.157147], [8.038153, -0.863679, 6.255919], [7.483805, 3.122096, 6.255919], [9.753867, 1.406382, 5.901878], [3.66635, 2.476527, 6.255919], [3.112002, 6.462302, 6.255919], [2.848836, 0.023987, 16.383291], [8.301319, 5.574636, 16.383291], [5.585612, -0.046166, 16.383291], [8.360937, -2.772407, 16.02925], [5.564543, 5.644789, 16.383291], [4.180856, 1.461382, 18.284519], [7.023007, -1.378185, 18.284519], [4.127148, 6.976808, 18.284519], [6.969299, 4.137241, 18.284519], [4.182148, -1.379477, 18.360767], [5.575078, 2.799312, 0.010568], [5.586243, 5.563799, 0.010568], [2.767846, 0.002287, 0.010568], [8.382309, 5.596336, 0.010568], [5.563913, 0.034825, 0.010568], [6.969299, 4.137241, 1.991362], [4.182148, -1.379477, 1.915114], [4.180856, 1.461382, 1.991362], [7.023007, -1.378185, 1.991362], [4.127148, 6.976808, 1.991362], [8.301319, 5.574636, 3.892589], [5.585612, -0.046166, 3.892589], [5.575078, 2.799312, 4.246631], [5.564543, 5.644789, 3.892589], [2.848836, 0.023987, 3.892589], [5.897862, 0.890584, 14.019961], [5.252293, 4.70804, 14.019961], [1.912087, 0.336237, 14.019961], [4.182148, -1.379477, 14.374003], [9.238068, 5.262387, 14.019961], [5.06113, 6.665481, 12.118734], [7.280627, 5.071224, 12.118734], [3.869528, 0.5274, 12.118734], [6.089025, -1.066858, 12.118734], [5.575078, 2.799312, 12.042486], [4.182148, -1.379477, 10.13794], [9.186296, 5.328341, 10.13794], [5.831908, 0.838811, 10.13794], [5.318247, 4.759812, 10.13794], [1.963859, 0.270283, 10.13794], [6.089025, -1.066858, 8.157147], [8.360937, -2.772407, 8.233395], [5.06113, 6.665481, 8.157147], [7.280627, 5.071224, 8.157147], [3.869528, 0.5274, 8.157147], [5.252293, 4.70804, 6.255919], [1.912087, 0.336237, 6.255919], [4.182148, -1.379477, 5.901878], [9.238068, 5.262387, 6.255919], [5.897862, 0.890584, 6.255919]]}}, {"cell": "Σ5(100) twist boundary with one Cr", "site": "in place of one Pt, 0.0 Å from site 4, 12 neighbours at 2.71–2.73 Å and the next at 3.96, +2.9 µB", "energy_from_the_grain_eV": -0.097, "dft_version": "0.2.0", "k_mesh": [4, 4, 2], "energy_eV": -1244519.9266737963, "stress_GPa": [[2.7482, -0.0, -0.0], [-0.0, 2.7482, 0.0], [-0.0, 0.0, -0.6995]], "total_site_moment_bohr_magnetons": 1.54, "start_made_by": "relaxation in the learned potential PET-OMat", "start_angstrom": {"symbols": ["Pt", "Pt", "Pt", "Pt", "Pt", "Pt", "Pt", "Pt", "Pt", "Pt", "Cr", "Pt", "Pt", "Pt", "Pt", "Pt", "Pt", "Pt", "Pt", "Pt", "Pt", "Pt", "Pt", "Pt", "Pt", "Pt", "Pt", "Pt", "Pt", "Pt", "Pt", "Pt", "Pt", "Pt", "Pt", "Pt", "Pt", "Pt", "Pt", "Pt", "Pt", "Pt", "Pt", "Pt", "Pt", "Pt", "Pt", "Pt", "Pt", "Pt", "Pt", "Pt", "Pt", "Pt", "Pt", "Pt", "Pt", "Pt", "Pt", "Pt", "Pt", "Pt", "Pt", "Pt", "Pt", "Pt", "Pt", "Pt", "Pt", "Pt", "Pt", "Pt", "Pt", "Pt", "Pt", "Pt", "Pt", "Pt", "Pt", "Pt", "Pt", "Pt", "Pt", "Pt", "Pt", "Pt", "Pt", "Pt", "Pt", "Pt", "Pt", "Pt", "Pt", "Pt", "Pt", "Pt", "Pt", "Pt", "Pt", "Pt"], "cell": [[8.357578, -2.785859, 0.0], [2.785859, 8.357578, 0.0], [0.0, 0.0, 20.254744]], "positions": [[8.414737, 2.794412, 16.403943], [2.736852, 2.811149, 16.403943], [2.800553, 5.554022, 16.412691], [5.575795, 2.802781, 16.039353], [8.351036, 0.051539, 16.412691], [9.776282, 4.274781, 18.332776], [4.239926, 4.216539, 18.30083], [6.911663, 1.389022, 18.30083], [1.375307, 1.330779, 18.332776], [1.397006, 4.19571, 18.38527], [8.361654, -2.768938, 0.015311], [8.389741, -0.069532, 0.015311], [8.328307, 2.781088, 0.015311], [2.823283, 2.824473, 0.015311], [2.761848, 5.675093, 0.015311], [1.375307, 1.330779, 1.952589], [9.754584, 1.409851, 1.900095], [9.776282, 4.274781, 1.952589], [4.239926, 4.216539, 1.984535], [6.911663, 1.389022, 1.984535], [2.736852, 2.811149, 3.881422], [2.800553, 5.554022, 3.872674], [8.361654, -2.768938, 4.252176], [8.351036, 0.051539, 3.872674], [8.414737, 2.794412, 3.881422], [3.105731, 6.460339, 14.030008], [8.045858, -0.854779, 14.030008], [7.486071, 3.132295, 14.032857], [9.754584, 1.409851, 14.399608], [3.665518, 2.473266, 14.032857], [7.849123, 1.09808, 12.126977], [1.711301, 2.287916, 12.128028], [9.440289, 3.317644, 12.128028], [3.302467, 4.507481, 12.126977], [8.361654, -2.768938, 12.051121], [9.754584, 1.409851, 10.142683], [3.615214, 2.546163, 10.142683], [3.044405, 6.414091, 10.142683], [8.107184, -0.808528, 10.142683], [7.536375, 3.059398, 10.142683], [3.302467, 4.507481, 8.158388], [5.575795, 2.802781, 8.232906], [7.849123, 1.09808, 8.158388], [1.711301, 2.287916, 8.157337], [9.440289, 3.317644, 8.157337], [8.045858, -0.854779, 6.255357], [7.486071, 3.132295, 6.252508], [9.754584, 1.409851, 5.885757], [3.665518, 2.473266, 6.252508], [3.105731, 6.460339, 6.255357], [2.824553, 0.027539, 16.412691], [8.327036, 5.578021, 16.412691], [5.567426, -0.036162, 16.403943], [8.361654, -2.768938, 16.033189], [5.584163, 5.641722, 16.403943], [4.162036, 1.466912, 18.30083], [7.047796, -1.397707, 18.332776], [4.103793, 7.003267, 18.332776], [6.989553, 4.138649, 18.30083], [4.182865, -1.376008, 18.38527], [5.575795, 2.802781, 0.015311], [5.597488, 5.555293, 0.015311], [2.703482, -0.011166, 0.015311], [8.448107, 5.616727, 0.015311], [5.554103, 0.050268, 0.015311], [6.989553, 4.138649, 1.984535], [4.182865, -1.376008, 1.900095], [4.162036, 1.466912, 1.984535], [7.047796, -1.397707, 1.952589], [4.103793, 7.003267, 1.952589], [8.327036, 5.578021, 3.872674], [5.567426, -0.036162, 3.881422], [5.575795, 2.802781, 4.246012], [5.584163, 5.641722, 3.881422], [2.824553, 0.027539, 3.872674], [5.905309, 0.892504, 14.032857], [5.24628, 4.713058, 14.032857], [1.918236, 0.332718, 14.030008], [4.182865, -1.376008, 14.399608], [9.233353, 5.272844, 14.030008], [5.060931, 6.667274, 12.128028], [7.280495, 5.076109, 12.126977], [3.871094, 0.529453, 12.126977], [6.090659, -1.061714, 12.128028], [5.575795, 2.802781, 12.052459], [4.182865, -1.376008, 10.142683], [9.187105, 5.334169, 10.142683], [5.832412, 0.842199, 10.142683], [5.319177, 4.763361, 10.142683], [1.964485, 0.271392, 10.142683], [6.090659, -1.061714, 8.157337], [8.361654, -2.768938, 8.234244], [5.060931, 6.667274, 8.157337], [7.280495, 5.076109, 8.158388], [3.871094, 0.529453, 8.158388], [5.24628, 4.713058, 6.252508], [1.918236, 0.332718, 6.255357], [4.182865, -1.376008, 5.885757], [9.233353, 5.272844, 6.255357], [5.905309, 0.892504, 6.252508]]}, "relaxed_by_dft_angstrom": {"symbols": ["Pt", "Pt", "Pt", "Pt", "Pt", "Pt", "Pt", "Pt", "Pt", "Pt", "Cr", "Pt", "Pt", "Pt", "Pt", "Pt", "Pt", "Pt", "Pt", "Pt", "Pt", "Pt", "Pt", "Pt", "Pt", "Pt", "Pt", "Pt", "Pt", "Pt", "Pt", "Pt", "Pt", "Pt", "Pt", "Pt", "Pt", "Pt", "Pt", "Pt", "Pt", "Pt", "Pt", "Pt", "Pt", "Pt", "Pt", "Pt", "Pt", "Pt", "Pt", "Pt", "Pt", "Pt", "Pt", "Pt", "Pt", "Pt", "Pt", "Pt", "Pt", "Pt", "Pt", "Pt", "Pt", "Pt", "Pt", "Pt", "Pt", "Pt", "Pt", "Pt", "Pt", "Pt", "Pt", "Pt", "Pt", "Pt", "Pt", "Pt", "Pt", "Pt", "Pt", "Pt", "Pt", "Pt", "Pt", "Pt", "Pt", "Pt", "Pt", "Pt", "Pt", "Pt", "Pt", "Pt", "Pt", "Pt", "Pt", "Pt"], "cell": [[8.357578, -2.785859, 0.0], [2.785859, 8.357578, 0.0], [0.0, 0.0, 20.254744]], "positions": [[8.402014, 2.794859, 16.396196], [2.749575, 2.810702, 16.396196], [2.79638, 5.549116, 16.405013], [5.575795, 2.80278, 16.032084], [8.355209, 0.056445, 16.405013], [9.769016, 4.266469, 18.314681], [4.232147, 4.207162, 18.299385], [6.919442, 1.398399, 18.299385], [1.382573, 1.339092, 18.314681], [1.397006, 4.19571, 18.38236], [8.361654, -2.768938, 0.015311], [8.391953, -0.055155, 0.015311], [8.332339, 2.799523, 0.015311], [2.819251, 2.806038, 0.015311], [2.759637, 5.660716, 0.015311], [1.382573, 1.339092, 1.970684], [9.754584, 1.409851, 1.903005], [9.769016, 4.266469, 1.970684], [4.232147, 4.207162, 1.98598], [6.919442, 1.398399, 1.98598], [2.749575, 2.810702, 3.88917], [2.79638, 5.549116, 3.880352], [8.361654, -2.768938, 4.249842], [8.355209, 0.056445, 3.880352], [8.402014, 2.794859, 3.88917], [3.104358, 6.459922, 14.027333], [8.047232, -0.854361, 14.027333], [7.488127, 3.128748, 14.025017], [9.754584, 1.409851, 14.393762], [3.663462, 2.476813, 14.025017], [7.84907, 1.099036, 12.124109], [1.70852, 2.286707, 12.125956], [9.443069, 3.318854, 12.125956], [3.302519, 4.506525, 12.124109], [8.361654, -2.768938, 12.048812], [9.754584, 1.409851, 10.142683], [3.613976, 2.546448, 10.142683], [3.045326, 6.413549, 10.142683], [8.106263, -0.807988, 10.142683], [7.537614, 3.059112, 10.142683], [3.302519, 4.506525, 8.161256], [5.575795, 2.80278, 8.23714], [7.84907, 1.099036, 8.161256], [1.70852, 2.286707, 8.159409], [9.443069, 3.318854, 8.159409], [8.047232, -0.854361, 6.258032], [7.488127, 3.128748, 6.260348], [9.754584, 1.409851, 5.891603], [3.663462, 2.476813, 6.260348], [3.104358, 6.459922, 6.258032], [2.829459, 0.023366, 16.405013], [8.32213, 5.582195, 16.405013], [5.567873, -0.023439, 16.396196], [8.361654, -2.768938, 16.035524], [5.583716, 5.629, 16.396196], [4.171413, 1.459133, 18.299385], [7.039483, -1.390441, 18.314681], [4.112106, 6.996002, 18.314681], [6.980176, 4.146428, 18.299385], [4.182865, -1.376009, 18.38236], [5.575795, 2.80278, 0.015311], [5.579052, 5.559325, 0.015311], [2.717859, -0.013377, 0.015311], [8.43373, 5.618938, 0.015311], [5.572537, 0.046236, 0.015311], [6.980176, 4.146428, 1.98598], [4.182865, -1.376009, 1.903005], [4.171413, 1.459133, 1.98598], [7.039483, -1.390441, 1.970684], [4.112106, 6.996002, 1.970684], [8.32213, 5.582195, 3.880352], [5.567873, -0.023439, 3.88917], [5.575795, 2.80278, 4.253281], [5.583716, 5.629, 3.88917], [2.829459, 0.023366, 3.880352], [5.901762, 0.890448, 14.025017], [5.249827, 4.715113, 14.025017], [1.918653, 0.331344, 14.027333], [4.182865, -1.376009, 14.393762], [9.232936, 5.274217, 14.027333], [5.059721, 6.670055, 12.125956], [7.279539, 5.076056, 12.124109], [3.87205, 0.529505, 12.124109], [6.091868, -1.064494, 12.125956], [5.575795, 2.80278, 12.048225], [4.182865, -1.376009, 10.142683], [9.186563, 5.333249, 10.142683], [5.832127, 0.840962, 10.142683], [5.319463, 4.764599, 10.142683], [1.965026, 0.272312, 10.142683], [6.091868, -1.064494, 8.159409], [8.361654, -2.768938, 8.236554], [5.059721, 6.670055, 8.159409], [7.279539, 5.076056, 8.161256], [3.87205, 0.529505, 8.161256], [5.249827, 4.715113, 6.260348], [1.918653, 0.331344, 6.258032], [4.182865, -1.376009, 5.891603], [9.232936, 5.274217, 6.258032], [5.901762, 0.890448, 6.260348]]}}, {"cell": "Σ5(100) twist boundary with one Cr", "site": "in place of one Pt, 0.0 Å from site 3, with like sites only 2.73 Å apart, 12 neighbours at 2.68–2.95 Å and the next at 3.89, +3.0 µB", "energy_from_the_grain_eV": -0.028, "dft_version": "0.2.0", "k_mesh": [4, 4, 2], "energy_eV": -1244519.85709627, "stress_GPa": [[2.7125, 0.0173, -0.1111], [0.0173, 2.7394, 0.018], [-0.1111, 0.018, -0.636]], "total_site_moment_bohr_magnetons": 1.52, "start_made_by": "relaxation in the learned potential PET-OMat", "start_angstrom": {"symbols": ["Pt", "Pt", "Pt", "Pt", "Pt", "Pt", "Pt", "Pt", "Pt", "Pt", "Pt", "Pt", "Pt", "Pt", "Pt", "Pt", "Pt", "Pt", "Pt", "Pt", "Pt", "Pt", "Pt", "Pt", "Pt", "Pt", "Pt", "Pt", "Pt", "Pt", "Pt", "Pt", "Pt", "Pt", "Pt", "Pt", "Pt", "Pt", "Pt", "Pt", "Pt", "Pt", "Pt", "Pt", "Pt", "Pt", "Pt", "Pt", "Pt", "Pt", "Pt", "Pt", "Pt", "Pt", "Pt", "Pt", "Pt", "Pt", "Pt", "Pt", "Pt", "Pt", "Pt", "Pt", "Pt", "Pt", "Pt", "Pt", "Cr", "Pt", "Pt", "Pt", "Pt", "Pt", "Pt", "Pt", "Pt", "Pt", "Pt", "Pt", "Pt", "Pt", "Pt", "Pt", "Pt", "Pt", "Pt", "Pt", "Pt", "Pt", "Pt", "Pt", "Pt", "Pt", "Pt", "Pt", "Pt", "Pt", "Pt", "Pt"], "cell": [[8.357578, -2.785859, 0.0], [2.785859, 8.357578, 0.0], [0.0, 0.0, 20.254744]], "positions": [[8.409296, 2.812755, 16.404623], [2.715228, 2.801753, 16.390384], [2.795043, 5.542257, 16.39378], [5.55957, 2.795969, 16.038146], [8.341868, 0.082797, 16.39255], [9.742965, 4.256528, 18.310003], [4.224032, 4.193387, 18.298952], [6.904531, 1.395067, 18.311732], [1.378978, 1.358606, 18.309413], [1.385991, 4.200657, 18.381448], [8.318807, -2.74294, 0.054254], [8.334125, -0.032719, 0.064789], [8.331359, 2.795221, 0.03557], [2.777677, 2.808854, 0.031516], [2.76815, 5.623032, 0.027334], [1.294617, 1.335312, 2.007604], [9.75262, 1.419215, 1.922009], [9.747756, 4.321866, 2.007833], [4.225862, 4.193828, 2.000464], [6.912992, 1.357738, 1.980109], [2.683723, 2.786752, 3.891779], [2.791739, 5.538829, 3.88755], [8.331019, -2.743909, 4.209066], [8.293473, 0.028777, 3.84723], [8.417663, 2.793486, 3.876286], [3.123529, 6.467655, 14.027836], [8.048915, -0.860864, 14.026739], [7.49192, 3.127183, 14.030043], [9.754531, 1.416453, 14.384245], [3.672125, 2.480996, 14.028775], [7.858218, 1.097647, 12.123177], [1.72194, 2.287915, 12.12398], [9.453185, 3.316784, 12.124563], [3.315461, 4.509081, 12.122749], [8.371723, -2.770101, 12.047331], [9.769983, 1.409411, 10.140685], [3.631044, 2.5441, 10.139389], [3.059907, 6.415248, 10.139052], [8.118529, -0.808, 10.140119], [7.550973, 3.058563, 10.136628], [3.324142, 4.505362, 8.159316], [5.590089, 2.797594, 8.225839], [7.864653, 1.098367, 8.155431], [1.729421, 2.287084, 8.155961], [9.45899, 3.317779, 8.153124], [8.068588, -0.846262, 6.251648], [7.498455, 3.126804, 6.246572], [9.769654, 1.420303, 5.905108], [3.67922, 2.481243, 6.239987], [3.124975, 6.468823, 6.252956], [2.836098, 0.024944, 16.405481], [8.295777, 5.573531, 16.39282], [5.570588, -0.037689, 16.393463], [8.360751, -2.768554, 16.041468], [5.56079, 5.640254, 16.392929], [4.164364, 1.460154, 18.306474], [7.013411, -1.376144, 18.283729], [4.124112, 6.979663, 18.308365], [6.95764, 4.133549, 18.303758], [4.18356, -1.377921, 18.381824], [5.559398, 2.787498, 0.028621], [5.594407, 5.562918, 0.026836], [2.753797, 0.007454, 0.039171], [8.39381, 5.620526, 0.055059], [5.579361, 0.009281, 0.053933], [6.958185, 4.131175, 2.003963], [4.219538, -1.369228, 1.922253], [4.152491, 1.477715, 1.998628], [6.976744, -1.369196, 1.991564], [4.131028, 6.963384, 1.989697], [8.333931, 5.610002, 3.865239], [5.580117, -0.050407, 3.85175], [5.576121, 2.790601, 4.233376], [5.573057, 5.651998, 3.888712], [2.829636, 0.027011, 3.872839], [5.906932, 0.89148, 14.027043], [5.263317, 4.710669, 14.023961], [1.924593, 0.340225, 14.028725], [4.185247, -1.377568, 14.38373], [9.245207, 5.268399, 14.028428], [5.073615, 6.669664, 12.121156], [7.292615, 5.073372, 12.119615], [3.88198, 0.531189, 12.121656], [6.099978, -1.063457, 12.122707], [5.586767, 2.801712, 12.046503], [4.197027, -1.374987, 10.13462], [9.199282, 5.332594, 10.1375], [5.84731, 0.841411, 10.137557], [5.33466, 4.762887, 10.136516], [1.978795, 0.273532, 10.137749], [6.105273, -1.05993, 8.147924], [8.372874, -2.764387, 8.231408], [5.075575, 6.672132, 8.153449], [7.297104, 5.075262, 8.150698], [3.888399, 0.531366, 8.147221], [5.268952, 4.712565, 6.252778], [1.919519, 0.335218, 6.247816], [4.199227, -1.371233, 5.885571], [9.251774, 5.269629, 6.247184], [5.91648, 0.890167, 6.235379]]}, "relaxed_by_dft_angstrom": {"symbols": ["Pt", "Pt", "Pt", "Pt", "Pt", "Pt", "Pt", "Pt", "Pt", "Pt", "Pt", "Pt", "Pt", "Pt", "Pt", "Pt", "Pt", "Pt", "Pt", "Pt", "Pt", "Pt", "Pt", "Pt", "Pt", "Pt", "Pt", "Pt", "Pt", "Pt", "Pt", "Pt", "Pt", "Pt", "Pt", "Pt", "Pt", "Pt", "Pt", "Pt", "Pt", "Pt", "Pt", "Pt", "Pt", "Pt", "Pt", "Pt", "Pt", "Pt", "Pt", "Pt", "Pt", "Pt", "Pt", "Pt", "Pt", "Pt", "Pt", "Pt", "Pt", "Pt", "Pt", "Pt", "Pt", "Pt", "Pt", "Pt", "Cr", "Pt", "Pt", "Pt", "Pt", "Pt", "Pt", "Pt", "Pt", "Pt", "Pt", "Pt", "Pt", "Pt", "Pt", "Pt", "Pt", "Pt", "Pt", "Pt", "Pt", "Pt", "Pt", "Pt", "Pt", "Pt", "Pt", "Pt", "Pt", "Pt", "Pt", "Pt"], "cell": [[8.357578, -2.785859, 0.0], [2.785859, 8.357578, 0.0], [0.0, 0.0, 20.254744]], "positions": [[8.411677, 2.815291, 16.396359], [2.715515, 2.800332, 16.385515], [2.794258, 5.54267, 16.385697], [5.564933, 2.799548, 16.033914], [8.33995, 0.080704, 16.392706], [9.744804, 4.256648, 18.303489], [4.22664, 4.196687, 18.291042], [6.910218, 1.400226, 18.30543], [1.376625, 1.363179, 18.304885], [1.396025, 4.209288, 18.368622], [8.32639, -2.752881, 0.04405], [8.341139, -0.023936, 0.044428], [8.334077, 2.793554, 0.028973], [2.789642, 2.810583, 0.023335], [2.767192, 5.619457, 0.023705], [1.324198, 1.343657, 2.006334], [9.749068, 1.398204, 1.920294], [9.743538, 4.291647, 2.010738], [4.225802, 4.192665, 1.996834], [6.918141, 1.366445, 1.983592], [2.703756, 2.784214, 3.894233], [2.789985, 5.52954, 3.890527], [8.345307, -2.76586, 4.234499], [8.311679, 0.036159, 3.863499], [8.414258, 2.788739, 3.876583], [3.120703, 6.469758, 14.024458], [8.048761, -0.857851, 14.025989], [7.488951, 3.124936, 14.026971], [9.753012, 1.416688, 14.379152], [3.669887, 2.482908, 14.025383], [7.855986, 1.097924, 12.123131], [1.718661, 2.287678, 12.123393], [9.452115, 3.316823, 12.125579], [3.315376, 4.508161, 12.122998], [8.369257, -2.769634, 12.047405], [9.76951, 1.409102, 10.143232], [3.629948, 2.542206, 10.140525], [3.059088, 6.414458, 10.142054], [8.116535, -0.808373, 10.141841], [7.549749, 3.058314, 10.138793], [3.324557, 4.502935, 8.165922], [5.590977, 2.798281, 8.229092], [7.865453, 1.100072, 8.159709], [1.725985, 2.285107, 8.159673], [9.459499, 3.31942, 8.157842], [8.07048, -0.849757, 6.255787], [7.503199, 3.12583, 6.249477], [9.776055, 1.417406, 5.918796], [3.681706, 2.479746, 6.247127], [3.12037, 6.458977, 6.258533], [2.833869, 0.027492, 16.39919], [8.298211, 5.578821, 16.392198], [5.57247, -0.035737, 16.395352], [8.359193, -2.76407, 16.040003], [5.561194, 5.644912, 16.387394], [4.165355, 1.471363, 18.290322], [7.008042, -1.377658, 18.292106], [4.125641, 6.978724, 18.296114], [6.954565, 4.136767, 18.292559], [4.17892, -1.372426, 18.376558], [5.567455, 2.795201, 0.023709], [5.586577, 5.568003, 0.021179], [2.749723, 0.013772, 0.029842], [8.38558, 5.617621, 0.045468], [5.567555, 0.026165, 0.035028], [6.963376, 4.150055, 1.996721], [4.193293, -1.363022, 1.920368], [4.174793, 1.472809, 1.998343], [6.978069, -1.384528, 2.009985], [4.115239, 6.972161, 1.991634], [8.30829, 5.589523, 3.887745], [5.567255, -0.044082, 3.869665], [5.585699, 2.794832, 4.234481], [5.559579, 5.647359, 3.889078], [2.82884, 0.024471, 3.876332], [5.904381, 0.8903, 14.027974], [5.263195, 4.713268, 14.021478], [1.922022, 0.340851, 14.026274], [4.185241, -1.375009, 14.381278], [9.240786, 5.270233, 14.027039], [5.072539, 6.672542, 12.121463], [7.289218, 5.072949, 12.118868], [3.882796, 0.531488, 12.122654], [6.099204, -1.065239, 12.123234], [5.586039, 2.800576, 12.046573], [4.196029, -1.374644, 10.136627], [9.197247, 5.331484, 10.139103], [5.846745, 0.83997, 10.137998], [5.332613, 4.762817, 10.138955], [1.977725, 0.273599, 10.139964], [6.106262, -1.062569, 8.151461], [8.374554, -2.767629, 8.235525], [5.074758, 6.671898, 8.156037], [7.2934, 5.073939, 8.154773], [3.88883, 0.530541, 8.15066], [5.269363, 4.710138, 6.255573], [1.922466, 0.334158, 6.25259], [4.192037, -1.370781, 5.895718], [9.251222, 5.274724, 6.255162], [5.922373, 0.890713, 6.244023]]}}, {"cell": "Σ5(100) twist boundary with one Cr", "site": "in place of one Pt, 0.0 Å from site 1, with like sites only 2.56 Å apart, 10 neighbours at 2.48–2.82 Å and the next at 3.49, +2.8 µB", "energy_from_the_grain_eV": 0.263, "dft_version": "0.2.0", "k_mesh": [4, 4, 2], "energy_eV": -1244519.565996279, "stress_GPa": [[2.6989, -0.0374, 0.0808], [-0.0374, 2.6508, -0.0032], [0.0808, -0.0032, -0.6705]], "total_site_moment_bohr_magnetons": 0.37, "start_made_by": "relaxation in the learned potential PET-OMat", "start_angstrom": {"symbols": ["Pt", "Pt", "Pt", "Pt", "Pt", "Pt", "Pt", "Pt", "Pt", "Pt", "Pt", "Pt", "Pt", "Pt", "Pt", "Pt", "Pt", "Pt", "Pt", "Pt", "Pt", "Pt", "Pt", "Pt", "Pt", "Pt", "Pt", "Pt", "Pt", "Pt", "Pt", "Pt", "Pt", "Pt", "Pt", "Pt", "Pt", "Pt", "Pt", "Pt", "Pt", "Pt", "Pt", "Pt", "Pt", "Pt", "Pt", "Pt", "Pt", "Pt", "Pt", "Pt", "Pt", "Pt", "Pt", "Pt", "Pt", "Pt", "Pt", "Pt", "Pt", "Pt", "Pt", "Pt", "Pt", "Pt", "Pt", "Pt", "Pt", "Pt", "Pt", "Pt", "Pt", "Pt", "Pt", "Pt", "Pt", "Pt", "Pt", "Pt", "Pt", "Pt", "Pt", "Pt", "Pt", "Pt", "Pt", "Pt", "Pt", "Pt", "Pt", "Pt", "Pt", "Pt", "Pt", "Pt", "Pt", "Pt", "Cr", "Pt"], "cell": [[8.357578, -2.785859, 0.0], [2.785859, 8.357578, 0.0], [0.0, 0.0, 20.254744]], "positions": [[8.436882, 2.803502, 16.381114], [2.749542, 2.786541, 16.395246], [2.821338, 5.520821, 16.385431], [5.585751, 2.798992, 16.035937], [8.376461, 0.062923, 16.393187], [9.779603, 4.238535, 18.291102], [4.267244, 4.186835, 18.295318], [6.941504, 1.395151, 18.293399], [1.421892, 1.342948, 18.297284], [1.422743, 4.19069, 18.371093], [8.386157, -2.783529, 0.027907], [8.399893, -0.015109, 0.021555], [8.373461, 2.78325, 0.029835], [2.847352, 2.800922, 0.018199], [2.81751, 5.600005, 0.023203], [1.429203, 1.339468, 1.991847], [9.795933, 1.398366, 1.918318], [9.792752, 4.239685, 2.025222], [4.289579, 4.17658, 2.000201], [6.944014, 1.389232, 2.007449], [2.765599, 2.766392, 3.883778], [2.864511, 5.493283, 3.917018], [8.374958, -2.774391, 4.251161], [8.403225, 0.064201, 3.899691], [8.468461, 2.780708, 3.895792], [3.087884, 6.476336, 14.019902], [8.022076, -0.848727, 14.022217], [7.468657, 3.139205, 14.024709], [9.742785, 1.412921, 14.37523], [3.652495, 2.489054, 14.020364], [7.825358, 1.113433, 12.111041], [1.686781, 2.289442, 12.118753], [9.410531, 3.331339, 12.109802], [3.258964, 4.520459, 12.119817], [8.343485, -2.755635, 12.038926], [9.715294, 1.427696, 10.116612], [3.584883, 2.566256, 10.131346], [3.004538, 6.434388, 10.123176], [8.074701, -0.790576, 10.122157], [7.501941, 3.08089, 10.124806], [3.250189, 4.54304, 8.134733], [5.551978, 2.828016, 8.220746], [7.819012, 1.113273, 8.116092], [1.66054, 2.300524, 8.140874], [9.387448, 3.385021, 8.114374], [7.923677, -0.92191, 6.212967], [7.488959, 3.201837, 6.228919], [9.74031, 1.434222, 5.911546], [3.632637, 2.485878, 6.267748], [2.981448, 6.564493, 6.242549], [2.865663, 0.021396, 16.386074], [8.321095, 5.570733, 16.391254], [5.610284, -0.050514, 16.382138], [8.36969, -2.774438, 16.033346], [5.586516, 5.639647, 16.38849], [4.209411, 1.449704, 18.290542], [7.045215, -1.385156, 18.295723], [4.152379, 6.968773, 18.292593], [6.999105, 4.126126, 18.293542], [4.204949, -1.387929, 18.367401], [5.611454, 2.782839, 0.020511], [5.627256, 5.551815, 0.028798], [2.795313, -0.009968, 0.017465], [8.414267, 5.582932, 0.022398], [5.591657, 0.017259, 0.026444], [7.031362, 4.134634, 2.022954], [4.231161, -1.402623, 1.943888], [4.219887, 1.433054, 2.004794], [7.044618, -1.40341, 2.018483], [4.168358, 6.964227, 2.010376], [8.415459, 5.507101, 4.073119], [5.62769, -0.099058, 3.917459], [5.609355, 2.785706, 4.253438], [5.641726, 5.628303, 3.890856], [2.880406, 0.00243, 3.910727], [5.883277, 0.907415, 14.017629], [5.228448, 4.725825, 14.022929], [1.903139, 0.34548, 14.027669], [4.175951, -1.369106, 14.375547], [9.223178, 5.279245, 14.013157], [5.032243, 6.68482, 12.113148], [7.250365, 5.093616, 12.118757], [3.858955, 0.54781, 12.11815], [6.072733, -1.045471, 12.111742], [5.54847, 2.834977, 12.04382], [4.150833, -1.358372, 10.133242], [9.152715, 5.349563, 10.144067], [5.812818, 0.864013, 10.126131], [5.271293, 4.785418, 10.130569], [1.935837, 0.288382, 10.129346], [6.050574, -1.079377, 8.129205], [8.298784, -2.743033, 8.204634], [5.010256, 6.682752, 8.138516], [7.247069, 5.097299, 8.133228], [3.839016, 0.543447, 8.161782], [5.18827, 4.713044, 6.23906], [1.889204, 0.353116, 6.253455], [4.208196, -1.44467, 5.927504], [9.151954, 5.320252, 6.420838], [5.850486, 0.909786, 6.257902]]}, "relaxed_by_dft_angstrom": {"symbols": ["Pt", "Pt", "Pt", "Pt", "Pt", "Pt", "Pt", "Pt", "Pt", "Pt", "Pt", "Pt", "Pt", "Pt", "Pt", "Pt", "Pt", "Pt", "Pt", "Pt", "Pt", "Pt", "Pt", "Pt", "Pt", "Pt", "Pt", "Pt", "Pt", "Pt", "Pt", "Pt", "Pt", "Pt", "Pt", "Pt", "Pt", "Pt", "Pt", "Pt", "Pt", "Pt", "Pt", "Pt", "Pt", "Pt", "Pt", "Pt", "Pt", "Pt", "Pt", "Pt", "Pt", "Pt", "Pt", "Pt", "Pt", "Pt", "Pt", "Pt", "Pt", "Pt", "Pt", "Pt", "Pt", "Pt", "Pt", "Pt", "Pt", "Pt", "Pt", "Pt", "Pt", "Pt", "Pt", "Pt", "Pt", "Pt", "Pt", "Pt", "Pt", "Pt", "Pt", "Pt", "Pt", "Pt", "Pt", "Pt", "Pt", "Pt", "Pt", "Pt", "Pt", "Pt", "Pt", "Pt", "Pt", "Pt", "Cr", "Pt"], "cell": [[8.357578, -2.785859, 0.0], [2.785859, 8.357578, 0.0], [0.0, 0.0, 20.254744]], "positions": [[8.424343, 2.809164, 16.387342], [2.738185, 2.793106, 16.389696], [2.806876, 5.529364, 16.389315], [5.579809, 2.804524, 16.0326], [8.360943, 0.069354, 16.391457], [9.76366, 4.246033, 18.291158], [4.249858, 4.193318, 18.291631], [6.927896, 1.404333, 18.292658], [1.405946, 1.35605, 18.292772], [1.41066, 4.197824, 18.36911], [8.371497, -2.770828, 0.021272], [8.386155, -0.004236, 0.019228], [8.354649, 2.790722, 0.023559], [2.828858, 2.814438, 0.017673], [2.797611, 5.609525, 0.021167], [1.411632, 1.357613, 1.99655], [9.771228, 1.40903, 1.926223], [9.771288, 4.247181, 2.006779], [4.257681, 4.187922, 2.004114], [6.928979, 1.405376, 2.007736], [2.738753, 2.78582, 3.902586], [2.832255, 5.523651, 3.902314], [8.336261, -2.765948, 4.25453], [8.369039, 0.078811, 3.911583], [8.435016, 2.817176, 3.905775], [3.098701, 6.469337, 14.024534], [8.037777, -0.855906, 14.0231], [7.482668, 3.130973, 14.023343], [9.752027, 1.409235, 14.376606], [3.663191, 2.482638, 14.024908], [7.839299, 1.1063, 12.117962], [1.699395, 2.283902, 12.124843], [9.428563, 3.327361, 12.113566], [3.27893, 4.513582, 12.128043], [8.353922, -2.764897, 12.040209], [9.739054, 1.410985, 10.137944], [3.602791, 2.555133, 10.143808], [3.023167, 6.42383, 10.129017], [8.089633, -0.805941, 10.129976], [7.526707, 3.076587, 10.1233], [3.28077, 4.521603, 8.145798], [5.565876, 2.811381, 8.237569], [7.834008, 1.095108, 8.145952], [1.688812, 2.288989, 8.158708], [9.425679, 3.351773, 8.12107], [7.984376, -0.896515, 6.24531], [7.480009, 3.119179, 6.265853], [9.763844, 1.445943, 5.909629], [3.653841, 2.480542, 6.269974], [3.062779, 6.523669, 6.251308], [2.85118, 0.025212, 16.39085], [8.308295, 5.575323, 16.389804], [5.594862, -0.041613, 16.387081], [8.362195, -2.770263, 16.034678], [5.573316, 5.642576, 16.388584], [4.194216, 1.460166, 18.288251], [7.030278, -1.379335, 18.291722], [4.138594, 6.978755, 18.29183], [6.980151, 4.136347, 18.292149], [4.192218, -1.378836, 18.36692], [5.589296, 2.793109, 0.018999], [5.604934, 5.560659, 0.018566], [2.777338, 0.007679, 0.011192], [8.395828, 5.594632, 0.020344], [5.578033, 0.032685, 0.020636], [6.99138, 4.139816, 2.006481], [4.195944, -1.376873, 1.921813], [4.196841, 1.454739, 2.006681], [7.034503, -1.379945, 2.003697], [4.150893, 6.977251, 2.000347], [8.368544, 5.55897, 3.957932], [5.597812, -0.071987, 3.902357], [5.589112, 2.780544, 4.265805], [5.609104, 5.632589, 3.893089], [2.852937, 0.014086, 3.904918], [5.894735, 0.89734, 14.018824], [5.245901, 4.719465, 14.022013], [1.913639, 0.336288, 14.025472], [4.185417, -1.374417, 14.380978], [9.233937, 5.274269, 14.021664], [5.048717, 6.675715, 12.11941], [7.268982, 5.084264, 12.119971], [3.873362, 0.533127, 12.126893], [6.087908, -1.062843, 12.117158], [5.566888, 2.825032, 12.047037], [4.17579, -1.375835, 10.131661], [9.167401, 5.336002, 10.128808], [5.828033, 0.857093, 10.149011], [5.290988, 4.775846, 10.140817], [1.962534, 0.27621, 10.145489], [6.069697, -1.08336, 8.136943], [8.320057, -2.760413, 8.21657], [5.037931, 6.674737, 8.151854], [7.278113, 5.084913, 8.116608], [3.860179, 0.534651, 8.171107], [5.246132, 4.696785, 6.254306], [1.892198, 0.353442, 6.260831], [4.181953, -1.424764, 5.919433], [9.218416, 5.268461, 6.26892], [5.858874, 0.864291, 6.266871]]}}], "run_times": ["r²SCAN equation of state in the DFT code (1 atoms): 10 s on 16 vCPUs (Intel Xeon).", "vibrations with the learned potential PET-OMat (108 atoms): 93 s on 16 vCPUs (AMD EPYC).", "search for sites, and vibrations, with the learned potential PET-OMat, 4 runs (88 to 108 atoms): 92 to 226 s each on 16 vCPUs (AMD EPYC, Intel Xeon).", "r²SCAN relaxation, 4 runs (88 to 108 atoms): 51 to 147 s each on 16 vCPUs (AMD EPYC).", "r²SCAN relaxation, 11 runs (88 to 108 atoms): 146 to 3,252 s each on 60 vCPUs (AMD EPYC).", "search for the boundary's structure with the learned potential PET-OMat, 3 runs (88 to 100 atoms): 73 to 100 s each on 16 vCPUs (AMD EPYC)."]}